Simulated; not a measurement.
{"material": "Si in Au at 750 K", "family": "solutes at the grain boundaries of liners, plugs and other chip metals", "design": {"metal": "Au", "solute": "Si", "kelvin": 750}, "subject": "A solute's segregation to high-angle grain boundaries of a metal", "method": "The DFT code: r²SCAN with PAW at 420 eV and Gaussian smearing of 0.2 eV, extrapolated to none, with spin where the host is Co, and a starting spin on solutes that may keep one. One solute lies in a crystal of 96 to 128 atoms, or at one of three high-angle boundaries in a periodic bicrystal of 80 to 112. The learned potential PET-OMat (or PET-MAD, for Ti, and for O and F in Co, Mo and W) picks up to four sites at each, and DFT relaxes them. The boundaries' widths, the harmonic vibrations and the thermal expansion come from such a potential. White and Coghlan's isotherm combines the sites. Each energy is corrected, from DFT's stress, for the strain that the cell would release if the grain could swell or the boundary widen. The boundary's stiffness is the potential's.", "check_against_measurements": {"summary": "No usable free energy of one solute was found measured in any of these metals, so the checks are on others. On fourteen pairs in Cu, Ni, Al, Pt and Nb, the change between two solutes was 0.28 eV off, against 0.46 for predicting no change, and on ten in Fe it was 0.55 against 0.35, mostly since P and S were 1.1 and 0.7 eV too strong, with nearly every large change in the right direction. The measured values were about 0.6 of ours, so the error grows with the strength. Four pairs in hcp metals were checked, which is too few for a verdict. Ca and Y in Mg (−0.37 and −0.25 eV) were near the −0.32 and −0.27 that we derived from single boundaries' profiles (Mouhib 2024, whose own value from the peak is about −0.16, and Robson 2016). Co and Cr in Zr were too strong by 1.2 and 0.5 eV, against tracer diffusion's −0.07 and 0 (Corvalán Moya 2007), and the cause is unchecked. In an as-grown Ru film, which needn't be at equilibrium, one impurity that segregates in our calculation wasn't enriched at the boundaries (Wang and co-workers). Nothing checks the deepest site or the added volume, and the clean boundaries' energies, which the reports print, failed a check against hot metals, by threefold in W and Mo.", "properties": {"free energy of segregation to the boundaries": {"bar": "unchecked", "least_change_taken_as_resolved": "0.7 eV"}}, "failed": {"a clean boundary's energy": "an error in a change of 0.60 in the logarithm, against a bar of 0.30 and 0.50 for predicting no change"}}, "limits": "Three ordered boundaries stand for a polycrystal's. The sites fill independently, so solutes neither attract nor repel one another, beyond their own images 5 to 10 Å away. Whether the solute would dissolve or precipitate isn't tested. A site is set aside if the boundary rebuilds around it and stays so without the solute. In the small cell one grain can slide about 1 Å towards a solute. Such sites are kept, and their number is rough. A solute with no preference comes out near −0.05 eV, since the sites that are counted can make several monolayers. The boundaries in Ti, hcp Co and Au include twins or other boundaries of low energy, since some that are more general rebuild in the potential. r²SCAN in the DFT code gives hcp Co a fault of −75 mJ/m², against a measured 27 (Korner 1983), and magnetises Pd, which is held nonmagnetic here. The causes are unchecked. A solute with spin starts from one state in each cell, and no lower one is sought. In test cells of non-magnetic metals, of which only Cu's had a grain boundary, other starts lowered none by more than 0.13 eV, except Co in Au (0.7 eV). At the twist boundaries of Ti and hcp Co, the k-mesh lacks some of the cell's symmetry along its long axis, which the DFT code may warn of. The effect wasn't measured.", "values": [{"property": "volume that one dissolved atom adds", "value": 0.215, "unit": "Å³"}, {"property": "free energy of segregation to the boundaries", "value": -0.721, "unit": "eV"}, {"property": "segregation energy at the deepest site that was calculated", "value": -0.908, "unit": "eV"}], "free_energy_of_segregation_eV_by_kelvin": {"400": -0.812, "500": -0.818, "600": -0.805, "700": -0.756, "800": -0.684, "900": -0.605}, "report": "Au is fcc here, with a = 4.124 Å and a bulk modulus of 153 GPa.\nIn the grain, Si (in place of one Au, 8 neighbours at 2.64–2.78 Å and the next at 3.31) changes the volume by +0.22 Å³, or +1% of one Au atom's. The learned potential PET-OMat relaxed that cell, and r²SCAN relaxed it further.\nAnother site there (interstitial, 6 neighbours at 2.35–2.40 Å and the next at 3.38) is 0.58 eV higher.\nThe energy to move one Si from the grain to each site, without vibrations, so that a negative one attracts it. The learned potential PET-OMat picked and first relaxed these sites, and r²SCAN in the DFT code relaxed them further wherever its forces asked for that. A site's number names a place in that clean boundary, and is the same for every solute in this metal. Its count can take in other sites that are nearly alike.\n  Σ9(221) tilt, clean 0.28 J/m² at 0 K:\n    -0.73 eV, counted as 7.8 sites/nm² (interstitial, with like sites only 2.91 Å apart, 8 neighbours at 2.41–2.66 Å and the next at 3.61)\n    -0.48 eV, counted as 7.2 sites/nm² (in place of one Au, 0.6 Å from site 1, with like sites only 2.92 Å apart, 7 neighbours at 2.41–2.69 Å and the next at 3.08)\n    -0.40 eV, counted as 3.9 sites/nm² (in place of one Au, 0.3 Å from site 3, with like sites only 2.92 Å apart, 7 neighbours at 2.45–2.69 Å and the next at 3.32)\n  Σ11(113) tilt, clean 0.12 J/m² at 0 K:\n    -0.45 eV, counted as 7.1 sites/nm² (interstitial, with the grains slid, 8 neighbours at 2.42–2.84 Å and the next at 3.39)\n    -0.38 eV, counted as 7.1 sites/nm² (interstitial, with like sites only 2.92 Å apart, 7 neighbours at 2.42–2.56 Å and the next at 3.06)\n    -0.31 eV, counted as 14.2 sites/nm² (in place of one Au, 0.4 Å from site 1, with like sites only 2.75 Å apart, 7 neighbours at 2.48–2.71 Å and the next at 3.08)\n    Sites set aside, since the metal stayed rebuilt in the potential once the solute was gone: 2.\n  Σ5(100) twist, clean 0.32 J/m² at 0 K:\n    -0.91 eV, counted as 9.4 sites/nm² (interstitial, 10 neighbours at 2.43–3.30 Å and the next at 4.23)\n    -0.70 eV, counted as 18.8 sites/nm² (in place of one Au, 0.5 Å from site 1, with like sites only 2.70 Å apart, 9 neighbours at 2.42–3.04 Å and the next at 3.64)\n    -0.17 eV, counted as 4.7 sites/nm² (interstitial, with like sites only 2.73 Å apart, 7 neighbours at 2.38–2.65 Å and the next at 3.25)\n    Sites set aside, since the metal stayed rebuilt in the potential once the solute was gone: 4.\nTo the three boundaries together, at 750 K and a quarter of a monolayer, the free energy of segregation is -0.72 eV. It would be -0.77 without the vibrations and thermal expansion, which are the learned potential's, on the structures that it relaxed.", "cells": [{"cell": "clean grain", "k_mesh": [3, 3, 3], "energy_eV": -1421658.6467192245, "stress_GPa": [[0.0945, -0.0, -0.0], [-0.0, 0.0945, 0.0], [-0.0, 0.0, 0.0945]], "total_site_moment_bohr_magnetons": 0.0, "start_made_by": "the ideal lattice", "start_angstrom": {"symbols": ["Au", "Au", "Au", "Au", "Au", "Au", "Au", "Au", "Au", "Au", "Au", "Au", "Au", "Au", "Au", "Au", "Au", "Au", "Au", "Au", "Au", "Au", "Au", "Au", "Au", "Au", "Au", "Au", "Au", "Au", "Au", "Au", "Au", "Au", "Au", "Au", "Au", "Au", "Au", "Au", "Au", "Au", "Au", "Au", "Au", "Au", "Au", "Au", "Au", "Au", "Au", "Au", "Au", "Au", "Au", "Au", "Au", "Au", "Au", "Au", "Au", "Au", "Au", "Au", "Au", "Au", "Au", "Au", "Au", "Au", "Au", "Au", "Au", "Au", "Au", "Au", "Au", "Au", "Au", "Au", "Au", "Au", "Au", "Au", "Au", "Au", "Au", "Au", "Au", "Au", "Au", "Au", "Au", "Au", "Au", "Au", "Au", "Au", "Au", "Au", "Au", "Au", "Au", "Au", "Au", "Au", "Au", "Au"], "cell": [[12.3729, 0.0, 0.0], [0.0, 12.3729, 0.0], [0.0, 0.0, 12.3729]], "positions": [[0.0, 0.0, 0.0], [0.0, 2.06215, 2.06215], [2.06215, 0.0, 2.06215], [2.06215, 2.06215, 0.0], [0.0, 0.0, 4.1243], [0.0, 2.06215, 6.18645], [2.06215, 0.0, 6.18645], [2.06215, 2.06215, 4.1243], [0.0, 0.0, 8.2486], [0.0, 2.06215, 10.31075], [2.06215, 0.0, 10.31075], [2.06215, 2.06215, 8.2486], [0.0, 4.1243, 0.0], [0.0, 6.18645, 2.06215], [2.06215, 4.1243, 2.06215], [2.06215, 6.18645, 0.0], [0.0, 4.1243, 4.1243], [0.0, 6.18645, 6.18645], [2.06215, 4.1243, 6.18645], [2.06215, 6.18645, 4.1243], [0.0, 4.1243, 8.2486], [0.0, 6.18645, 10.31075], [2.06215, 4.1243, 10.31075], [2.06215, 6.18645, 8.2486], [0.0, 8.2486, 0.0], [0.0, 10.31075, 2.06215], [2.06215, 8.2486, 2.06215], [2.06215, 10.31075, 0.0], [0.0, 8.2486, 4.1243], [0.0, 10.31075, 6.18645], [2.06215, 8.2486, 6.18645], [2.06215, 10.31075, 4.1243], [0.0, 8.2486, 8.2486], [0.0, 10.31075, 10.31075], [2.06215, 8.2486, 10.31075], [2.06215, 10.31075, 8.2486], [4.1243, 0.0, 0.0], [4.1243, 2.06215, 2.06215], [6.18645, 0.0, 2.06215], [6.18645, 2.06215, 0.0], [4.1243, 0.0, 4.1243], [4.1243, 2.06215, 6.18645], [6.18645, 0.0, 6.18645], [6.18645, 2.06215, 4.1243], [4.1243, 0.0, 8.2486], [4.1243, 2.06215, 10.31075], [6.18645, 0.0, 10.31075], [6.18645, 2.06215, 8.2486], [4.1243, 4.1243, 0.0], [4.1243, 6.18645, 2.06215], [6.18645, 4.1243, 2.06215], [6.18645, 6.18645, 0.0], [4.1243, 4.1243, 4.1243], [4.1243, 6.18645, 6.18645], [6.18645, 4.1243, 6.18645], [6.18645, 6.18645, 4.1243], [4.1243, 4.1243, 8.2486], [4.1243, 6.18645, 10.31075], [6.18645, 4.1243, 10.31075], [6.18645, 6.18645, 8.2486], [4.1243, 8.2486, 0.0], [4.1243, 10.31075, 2.06215], [6.18645, 8.2486, 2.06215], [6.18645, 10.31075, 0.0], [4.1243, 8.2486, 4.1243], [4.1243, 10.31075, 6.18645], [6.18645, 8.2486, 6.18645], [6.18645, 10.31075, 4.1243], [4.1243, 8.2486, 8.2486], [4.1243, 10.31075, 10.31075], [6.18645, 8.2486, 10.31075], [6.18645, 10.31075, 8.2486], [8.2486, 0.0, 0.0], [8.2486, 2.06215, 2.06215], [10.31075, 0.0, 2.06215], [10.31075, 2.06215, 0.0], [8.2486, 0.0, 4.1243], [8.2486, 2.06215, 6.18645], [10.31075, 0.0, 6.18645], [10.31075, 2.06215, 4.1243], [8.2486, 0.0, 8.2486], [8.2486, 2.06215, 10.31075], [10.31075, 0.0, 10.31075], [10.31075, 2.06215, 8.2486], [8.2486, 4.1243, 0.0], [8.2486, 6.18645, 2.06215], [10.31075, 4.1243, 2.06215], [10.31075, 6.18645, 0.0], [8.2486, 4.1243, 4.1243], [8.2486, 6.18645, 6.18645], [10.31075, 4.1243, 6.18645], [10.31075, 6.18645, 4.1243], [8.2486, 4.1243, 8.2486], [8.2486, 6.18645, 10.31075], [10.31075, 4.1243, 10.31075], [10.31075, 6.18645, 8.2486], [8.2486, 8.2486, 0.0], [8.2486, 10.31075, 2.06215], [10.31075, 8.2486, 2.06215], [10.31075, 10.31075, 0.0], [8.2486, 8.2486, 4.1243], [8.2486, 10.31075, 6.18645], [10.31075, 8.2486, 6.18645], [10.31075, 10.31075, 4.1243], [8.2486, 8.2486, 8.2486], [8.2486, 10.31075, 10.31075], [10.31075, 8.2486, 10.31075], [10.31075, 10.31075, 8.2486]]}, "relaxed_by_dft_angstrom": {"symbols": ["Au", "Au", "Au", "Au", "Au", "Au", "Au", "Au", "Au", "Au", "Au", "Au", "Au", "Au", "Au", "Au", "Au", "Au", "Au", "Au", "Au", "Au", "Au", "Au", "Au", "Au", "Au", "Au", "Au", "Au", "Au", "Au", "Au", "Au", "Au", "Au", "Au", "Au", "Au", "Au", "Au", "Au", "Au", "Au", "Au", "Au", "Au", "Au", "Au", "Au", "Au", "Au", "Au", "Au", "Au", "Au", "Au", "Au", "Au", "Au", "Au", "Au", "Au", "Au", "Au", "Au", "Au", "Au", "Au", "Au", "Au", "Au", "Au", "Au", "Au", "Au", "Au", "Au", "Au", "Au", "Au", "Au", "Au", "Au", "Au", "Au", "Au", "Au", "Au", "Au", "Au", "Au", "Au", "Au", "Au", "Au", "Au", "Au", "Au", "Au", "Au", "Au", "Au", "Au", "Au", "Au", "Au", "Au"], "cell": [[12.3729, 0.0, 0.0], [0.0, 12.3729, 0.0], [0.0, 0.0, 12.3729]], "positions": [[0.0, 0.0, 0.0], [0.0, 2.06215, 2.06215], [2.06215, 0.0, 2.06215], [2.06215, 2.06215, 0.0], [0.0, 0.0, 4.1243], [0.0, 2.06215, 6.18645], [2.06215, 0.0, 6.18645], [2.06215, 2.06215, 4.1243], [0.0, 0.0, 8.2486], [0.0, 2.06215, 10.31075], [2.06215, 0.0, 10.31075], [2.06215, 2.06215, 8.2486], [0.0, 4.1243, 0.0], [0.0, 6.18645, 2.06215], [2.06215, 4.1243, 2.06215], [2.06215, 6.18645, 0.0], [0.0, 4.1243, 4.1243], [0.0, 6.18645, 6.18645], [2.06215, 4.1243, 6.18645], [2.06215, 6.18645, 4.1243], [0.0, 4.1243, 8.2486], [0.0, 6.18645, 10.31075], [2.06215, 4.1243, 10.31075], [2.06215, 6.18645, 8.2486], [0.0, 8.2486, 0.0], [0.0, 10.31075, 2.06215], [2.06215, 8.2486, 2.06215], [2.06215, 10.31075, 0.0], [0.0, 8.2486, 4.1243], [0.0, 10.31075, 6.18645], [2.06215, 8.2486, 6.18645], [2.06215, 10.31075, 4.1243], [0.0, 8.2486, 8.2486], [0.0, 10.31075, 10.31075], [2.06215, 8.2486, 10.31075], [2.06215, 10.31075, 8.2486], [4.1243, 0.0, 0.0], [4.1243, 2.06215, 2.06215], [6.18645, 0.0, 2.06215], [6.18645, 2.06215, 0.0], [4.1243, 0.0, 4.1243], [4.1243, 2.06215, 6.18645], [6.18645, 0.0, 6.18645], [6.18645, 2.06215, 4.1243], [4.1243, 0.0, 8.2486], [4.1243, 2.06215, 10.31075], [6.18645, 0.0, 10.31075], [6.18645, 2.06215, 8.2486], [4.1243, 4.1243, 0.0], [4.1243, 6.18645, 2.06215], [6.18645, 4.1243, 2.06215], [6.18645, 6.18645, 0.0], [4.1243, 4.1243, 4.1243], [4.1243, 6.18645, 6.18645], [6.18645, 4.1243, 6.18645], [6.18645, 6.18645, 4.1243], [4.1243, 4.1243, 8.2486], [4.1243, 6.18645, 10.31075], [6.18645, 4.1243, 10.31075], [6.18645, 6.18645, 8.2486], [4.1243, 8.2486, 0.0], [4.1243, 10.31075, 2.06215], [6.18645, 8.2486, 2.06215], [6.18645, 10.31075, 0.0], [4.1243, 8.2486, 4.1243], [4.1243, 10.31075, 6.18645], [6.18645, 8.2486, 6.18645], [6.18645, 10.31075, 4.1243], [4.1243, 8.2486, 8.2486], [4.1243, 10.31075, 10.31075], [6.18645, 8.2486, 10.31075], [6.18645, 10.31075, 8.2486], [8.2486, 0.0, 0.0], [8.2486, 2.06215, 2.06215], [10.31075, 0.0, 2.06215], [10.31075, 2.06215, 0.0], [8.2486, 0.0, 4.1243], [8.2486, 2.06215, 6.18645], [10.31075, 0.0, 6.18645], [10.31075, 2.06215, 4.1243], [8.2486, 0.0, 8.2486], [8.2486, 2.06215, 10.31075], [10.31075, 0.0, 10.31075], [10.31075, 2.06215, 8.2486], [8.2486, 4.1243, 0.0], [8.2486, 6.18645, 2.06215], [10.31075, 4.1243, 2.06215], [10.31075, 6.18645, 0.0], [8.2486, 4.1243, 4.1243], [8.2486, 6.18645, 6.18645], [10.31075, 4.1243, 6.18645], [10.31075, 6.18645, 4.1243], [8.2486, 4.1243, 8.2486], [8.2486, 6.18645, 10.31075], [10.31075, 4.1243, 10.31075], [10.31075, 6.18645, 8.2486], [8.2486, 8.2486, 0.0], [8.2486, 10.31075, 2.06215], [10.31075, 8.2486, 2.06215], [10.31075, 10.31075, 0.0], [8.2486, 8.2486, 4.1243], [8.2486, 10.31075, 6.18645], [10.31075, 8.2486, 6.18645], [10.31075, 10.31075, 4.1243], [8.2486, 8.2486, 8.2486], [8.2486, 10.31075, 10.31075], [10.31075, 8.2486, 10.31075], [10.31075, 10.31075, 8.2486]]}}, {"cell": "grain with one Si", "site": "in place of one Au, 8 neighbours at 2.64–2.78 Å and the next at 3.31", "energy_from_the_grain_eV": 0.0, "k_mesh": [3, 3, 3], "energy_eV": -1409133.350989314, "stress_GPa": [[0.1425, -0.0, 0.0], [-0.0, 0.1425, -0.0], [0.0, -0.0, -0.0536]], "total_site_moment_bohr_magnetons": 0.0, "start_made_by": "relaxation in the learned potential PET-OMat", "start_angstrom": {"symbols": ["Si", "Au", "Au", "Au", "Au", "Au", "Au", "Au", "Au", "Au", "Au", "Au", "Au", "Au", "Au", "Au", "Au", "Au", "Au", "Au", "Au", "Au", "Au", "Au", "Au", "Au", "Au", "Au", "Au", "Au", "Au", "Au", "Au", "Au", "Au", "Au", "Au", "Au", "Au", "Au", "Au", "Au", "Au", "Au", "Au", "Au", "Au", "Au", "Au", "Au", "Au", "Au", "Au", "Au", "Au", "Au", "Au", "Au", "Au", "Au", "Au", "Au", "Au", "Au", "Au", "Au", "Au", "Au", "Au", "Au", "Au", "Au", "Au", "Au", "Au", "Au", "Au", "Au", "Au", "Au", "Au", "Au", "Au", "Au", "Au", "Au", "Au", "Au", "Au", "Au", "Au", "Au", "Au", "Au", "Au", "Au", "Au", "Au", "Au", "Au", "Au", "Au", "Au", "Au", "Au", "Au", "Au", "Au"], "cell": [[12.3729, 0.0, 0.0], [0.0, 12.3729, 0.0], [0.0, 0.0, 12.3729]], "positions": [[0.001143, 0.002503, -0.522334], [0.001143, 2.043144, 2.159989], [2.041783, 0.002503, 2.159989], [1.897225, 1.898585, 0.036292], [0.001143, 0.002503, 4.224928], [0.001143, 2.108146, 6.196781], [2.106786, 0.002503, 6.196781], [2.081579, 2.08294, 4.163041], [0.001143, 0.002503, 8.153888], [0.001143, 2.072856, 10.223765], [2.071495, 0.002503, 10.223765], [2.093186, 2.094546, 8.218428], [0.001143, 4.104956, 0.013657], [0.001143, 6.188953, 2.074891], [2.049861, 4.098607, 2.053592], [2.043919, 6.188953, 0.015763], [0.001143, 4.163744, 4.152594], [0.001143, 6.188953, 6.207588], [2.088289, 4.155684, 6.190612], [2.083176, 6.188953, 4.107959], [0.001143, 4.161031, 8.253493], [0.001143, 6.188953, 10.32823], [2.058747, 4.107716, 10.343861], [2.085156, 6.188953, 8.277347], [0.001143, 8.27295, 0.013657], [0.001143, 10.334762, 2.159989], [2.049861, 8.279299, 2.053592], [1.897225, 10.479321, 0.036292], [0.001143, 8.214162, 4.152594], [0.001143, 10.26976, 6.196781], [2.088289, 8.222222, 6.190612], [2.081579, 10.294966, 4.163041], [0.001143, 8.216875, 8.253493], [0.001143, 10.30505, 10.223765], [2.058747, 8.27019, 10.343861], [2.093186, 10.28336, 8.218428], [4.103596, 0.002503, 0.013657], [4.097246, 2.051221, 2.053592], [6.187593, 0.002503, 2.074891], [6.187593, 2.04528, 0.015763], [4.162383, 0.002503, 4.152594], [4.154324, 2.08965, 6.190612], [6.187593, 0.002503, 6.207588], [6.187593, 2.084537, 4.107959], [4.15967, 0.002503, 8.253493], [4.106355, 2.060108, 10.343861], [6.187593, 0.002503, 10.32823], [6.187593, 2.086517, 8.277347], [4.07933, 4.080691, 0.01182], [4.117793, 6.188953, 2.031298], [6.187593, 4.119154, 2.031298], [6.187593, 6.188953, 0.012399], [4.136986, 4.138347, 4.101636], [4.144411, 6.188953, 6.193218], [6.187593, 4.145771, 6.193218], [6.187593, 6.188953, 4.096067], [4.140002, 4.141362, 8.286342], [4.120156, 6.188953, 10.361993], [6.187593, 4.121517, 10.361993], [6.187593, 6.188953, 8.291649], [4.07933, 8.297215, 0.01182], [4.097246, 10.326685, 2.053592], [6.187593, 8.258753, 2.031298], [6.187593, 10.332627, 0.015763], [4.136986, 8.239559, 4.101636], [4.154324, 10.288256, 6.190612], [6.187593, 8.232135, 6.193218], [6.187593, 10.29337, 4.107959], [4.140002, 8.236544, 8.286342], [4.106355, 10.317798, 10.343861], [6.187593, 8.256389, 10.361993], [6.187593, 10.291389, 8.277347], [8.271589, 0.002503, 0.013657], [8.277939, 2.051221, 2.053592], [10.333402, 0.002503, 2.159989], [10.47796, 1.898585, 0.036292], [8.212802, 0.002503, 4.152594], [8.220861, 2.08965, 6.190612], [10.268399, 0.002503, 6.196781], [10.293606, 2.08294, 4.163041], [8.215515, 0.002503, 8.253493], [8.26883, 2.060108, 10.343861], [10.30369, 0.002503, 10.223765], [10.281999, 2.094546, 8.218428], [8.295855, 4.080691, 0.01182], [8.257392, 6.188953, 2.031298], [10.325324, 4.098607, 2.053592], [10.331266, 6.188953, 0.015763], [8.238199, 4.138347, 4.101636], [8.230774, 6.188953, 6.193218], [10.286896, 4.155684, 6.190612], [10.292009, 6.188953, 4.107959], [8.235183, 4.141362, 8.286342], [8.255029, 6.188953, 10.361993], [10.316438, 4.107716, 10.343861], [10.290029, 6.188953, 8.277347], [8.295855, 8.297215, 0.01182], [8.277939, 10.326685, 2.053592], [10.325324, 8.279299, 2.053592], [10.47796, 10.479321, 0.036292], [8.238199, 8.239559, 4.101636], [8.220861, 10.288256, 6.190612], [10.286896, 8.222222, 6.190612], [10.293606, 10.294966, 4.163041], [8.235183, 8.236544, 8.286342], [8.26883, 10.317798, 10.343861], [10.316438, 8.27019, 10.343861], [10.281999, 10.28336, 8.218428]]}, "relaxed_by_dft_angstrom": {"symbols": ["Si", "Au", "Au", "Au", "Au", "Au", "Au", "Au", "Au", "Au", "Au", "Au", "Au", "Au", "Au", "Au", "Au", "Au", "Au", "Au", "Au", "Au", "Au", "Au", "Au", "Au", "Au", "Au", "Au", "Au", "Au", "Au", "Au", "Au", "Au", "Au", "Au", "Au", "Au", "Au", "Au", "Au", "Au", "Au", "Au", "Au", "Au", "Au", "Au", "Au", "Au", "Au", "Au", "Au", "Au", "Au", "Au", "Au", "Au", "Au", "Au", "Au", "Au", "Au", "Au", "Au", "Au", "Au", "Au", "Au", "Au", "Au", "Au", "Au", "Au", "Au", "Au", "Au", "Au", "Au", "Au", "Au", "Au", "Au", "Au", "Au", "Au", "Au", "Au", "Au", "Au", "Au", "Au", "Au", "Au", "Au", "Au", "Au", "Au", "Au", "Au", "Au", "Au", "Au", "Au", "Au", "Au", "Au"], "cell": [[12.3729, 0.0, 0.0], [0.0, 12.3729, 0.0], [0.0, 0.0, 12.3729]], "positions": [[0.001143, 0.002503, -0.466528], [0.001143, 2.052343, 2.135276], [2.050983, 0.002503, 2.135276], [1.937631, 1.938992, 0.032467], [0.001143, 0.002503, 4.181236], [0.001143, 2.094111, 6.189989], [2.09275, 0.002503, 6.189989], [2.07988, 2.081241, 4.153686], [0.001143, 0.002503, 8.170574], [0.001143, 2.071813, 10.260126], [2.070453, 0.002503, 10.260126], [2.081028, 2.082388, 8.229375], [0.001143, 4.124329, 0.020014], [0.001143, 6.188953, 2.075914], [2.056718, 4.107595, 2.057258], [2.06142, 6.188953, 0.011082], [0.001143, 4.153199, 4.146601], [0.001143, 6.188953, 6.201126], [2.080384, 4.149252, 6.193141], [2.077992, 6.188953, 4.115409], [0.001143, 4.146121, 8.254484], [0.001143, 6.188953, 10.323943], [2.060125, 4.112269, 10.337281], [2.076453, 6.188953, 8.269781], [0.001143, 8.253577, 0.020014], [0.001143, 10.325563, 2.135276], [2.056718, 8.270311, 2.057258], [1.937631, 10.438914, 0.032467], [0.001143, 8.224707, 4.146601], [0.001143, 10.283795, 6.189989], [2.080384, 8.228654, 6.193141], [2.07988, 10.296665, 4.153686], [0.001143, 8.231785, 8.254484], [0.001143, 10.306093, 10.260126], [2.060125, 8.265637, 10.337281], [2.081028, 10.295518, 8.229375], [4.122968, 0.002503, 0.020014], [4.106235, 2.058079, 2.057258], [6.187593, 0.002503, 2.075914], [6.187593, 2.06278, 0.011082], [4.151838, 0.002503, 4.146601], [4.147891, 2.081745, 6.193141], [6.187593, 0.002503, 6.201126], [6.187593, 2.079352, 4.115409], [4.14476, 0.002503, 8.254484], [4.110908, 2.061485, 10.337281], [6.187593, 0.002503, 10.323943], [6.187593, 2.077813, 8.269781], [4.091079, 4.092439, 0.008919], [4.123115, 6.188953, 2.046668], [6.187593, 4.124475, 2.046668], [6.187593, 6.188953, 0.012263], [4.133345, 4.134706, 4.115325], [4.138417, 6.188953, 6.195696], [6.187593, 4.139777, 6.195696], [6.187593, 6.188953, 4.107994], [4.133669, 4.135029, 8.274732], [4.124582, 6.188953, 10.344163], [6.187593, 4.125943, 10.344163], [6.187593, 6.188953, 8.280075], [4.091079, 8.285467, 0.008919], [4.106235, 10.319827, 2.057258], [6.187593, 8.253431, 2.046668], [6.187593, 10.315126, 0.011082], [4.133345, 8.2432, 4.115325], [4.147891, 10.296161, 6.193141], [6.187593, 8.238129, 6.195696], [6.187593, 10.298554, 4.115409], [4.133669, 8.242877, 8.274732], [4.110908, 10.316421, 10.337281], [6.187593, 8.251964, 10.344163], [6.187593, 10.300093, 8.269781], [8.252217, 0.002503, 0.020014], [8.268951, 2.058079, 2.057258], [10.324203, 0.002503, 2.135276], [10.437554, 1.938992, 0.032467], [8.223347, 0.002503, 4.146601], [8.227294, 2.081745, 6.193141], [10.282435, 0.002503, 6.189989], [10.295305, 2.081241, 4.153686], [8.230425, 0.002503, 8.254484], [8.264277, 2.061485, 10.337281], [10.304732, 0.002503, 10.260126], [10.294157, 2.082388, 8.229375], [8.284106, 4.092439, 0.008919], [8.252071, 6.188953, 2.046668], [10.318467, 4.107595, 2.057258], [10.313766, 6.188953, 0.011082], [8.24184, 4.134706, 4.115325], [8.236768, 6.188953, 6.195696], [10.294801, 4.149252, 6.193141], [10.297193, 6.188953, 4.115409], [8.241516, 4.135029, 8.274732], [8.250603, 6.188953, 10.344163], [10.31506, 4.112269, 10.337281], [10.298733, 6.188953, 8.269781], [8.284106, 8.285467, 0.008919], [8.268951, 10.319827, 2.057258], [10.318467, 8.270311, 2.057258], [10.437554, 10.438914, 0.032467], [8.24184, 8.2432, 4.115325], [8.227294, 10.296161, 6.193141], [10.294801, 8.228654, 6.193141], [10.295305, 10.296665, 4.153686], [8.241516, 8.242877, 8.274732], [8.264277, 10.316421, 10.337281], [10.31506, 8.265637, 10.337281], [10.294157, 10.295518, 8.229375]]}}, {"cell": "grain with one Si", "site": "interstitial, 6 neighbours at 2.35–2.40 Å and the next at 3.38", "energy_from_the_grain_eV": 0.576, "k_mesh": [3, 3, 3], "energy_eV": -1422296.117221167, "stress_GPa": [[-1.9507, 0.0007, 0.0007], [0.0007, -1.9507, 0.0007], [0.0007, 0.0007, -1.9498]], "total_site_moment_bohr_magnetons": 0.0, "start_made_by": "relaxation in the learned potential PET-OMat", "start_angstrom": {"symbols": ["Au", "Au", "Au", "Au", "Au", "Au", "Au", "Au", "Au", "Au", "Au", "Au", "Au", "Au", "Au", "Au", "Au", "Au", "Au", "Au", "Au", "Au", "Au", "Au", "Au", "Au", "Au", "Au", "Au", "Au", "Au", "Au", "Au", "Au", "Au", "Au", "Au", "Au", "Au", "Au", "Au", "Au", "Au", "Au", "Au", "Au", "Au", "Au", "Au", "Au", "Au", "Au", "Au", "Au", "Au", "Au", "Au", "Au", "Au", "Au", "Au", "Au", "Au", "Au", "Au", "Au", "Au", "Au", "Au", "Au", "Au", "Au", "Au", "Au", "Au", "Au", "Au", "Au", "Au", "Au", "Au", "Au", "Au", "Au", "Au", "Au", "Au", "Au", "Au", "Au", "Au", "Au", "Au", "Au", "Au", "Au", "Au", "Au", "Au", "Au", "Au", "Au", "Au", "Au", "Au", "Au", "Au", "Au", "Si"], "cell": [[12.3729, 0.0, 0.0], [0.0, 12.3729, 0.0], [0.0, 0.0, 12.3729]], "positions": [[-0.111166, -0.005918, 0.003352], [0.006094, 2.0663, 2.065387], [1.947975, -0.112703, 2.508978], [1.94205, 2.544235, -0.098496], [-0.134489, -0.000561, 4.273578], [-0.009646, 2.093039, 6.212103], [2.059592, -0.001087, 6.186771], [2.050644, 2.124046, 4.186901], [-0.022897, 0.004032, 8.219392], [-0.024089, 2.090372, 10.290468], [2.048185, -0.012494, 10.1858], [2.061422, 2.09042, 8.235386], [-0.14813, 4.283508, 0.002903], [-0.011779, 6.215465, 2.09808], [2.050583, 4.198472, 2.139909], [2.058801, 6.183366, 0.000509], [-0.027667, 4.130412, 4.133869], [-0.028324, 6.178625, 6.182774], [2.068721, 4.149611, 6.193281], [2.070099, 6.195392, 4.158337], [-0.027573, 4.144722, 8.228593], [-0.028568, 6.226441, 10.283538], [2.05908, 4.275091, 10.171107], [2.069785, 6.222642, 8.198053], [-0.018713, 8.222579, 0.008428], [-0.030544, 10.281678, 2.097635], [2.063328, 8.233813, 2.09235], [2.05476, 10.201056, 0.003352], [-0.025762, 8.226823, 4.150395], [-0.030358, 10.281864, 6.224294], [2.070928, 8.199323, 6.22123], [2.060118, 10.177733, 4.273578], [-0.010653, 8.251488, 8.253443], [-0.003751, 10.308471, 10.312463], [2.064661, 8.226879, 10.298033], [2.06471, 10.289325, 8.219392], [4.604913, -0.118628, -0.098496], [4.002697, 1.942019, 1.942397], [6.25915, -0.010096, 2.139909], [6.252622, 2.131278, -0.0073], [4.184724, -0.010034, 4.186901], [4.120338, 2.059659, 6.194504], [6.21029, 0.008043, 6.193281], [6.151048, 2.067487, 4.095626], [4.151098, 0.000744, 8.235386], [4.114081, 2.053403, 10.33016], [6.335769, -0.001599, 10.171107], [6.180911, 2.08186, 8.236767], [4.191956, 4.191943, -0.0073], [4.123482, 6.194754, 2.06349], [6.152105, 4.091426, 2.072504], [6.212628, 6.192385, 0.008931], [4.128165, 4.090369, 4.095626], [4.147902, 6.169934, 6.175416], [6.173686, 4.113007, 6.167756], [6.174024, 6.162094, 4.1196], [4.142538, 4.120233, 8.236767], [4.1504, 6.213469, 10.304967], [6.186415, 4.125736, 10.286592], [6.183655, 6.176286, 8.231579], [4.149653, 8.235792, 0.005101], [4.126978, 10.318316, 2.065387], [6.185574, 8.230169, 2.087868], [6.344187, 10.164091, 0.002903], [4.143822, 8.233805, 4.125743], [4.153717, 10.302576, 6.212103], [6.185018, 8.226199, 6.18177], [6.191091, 10.284555, 4.133869], [4.138388, 8.249769, 8.252466], [4.151051, 10.288132, 10.290468], [6.204521, 8.226642, 10.287191], [6.205401, 10.284648, 8.228593], [8.244044, -0.001878, 0.000509], [8.255433, 2.062803, 2.06349], [10.294491, 0.002649, 2.09235], [10.296471, 2.088975, 0.005101], [8.256071, 0.009421, 4.158337], [8.230612, 2.087224, 6.175416], [10.260002, 0.01025, 6.22123], [10.294483, 2.083143, 4.125743], [8.28332, 0.009106, 8.198053], [8.274147, 2.089722, 10.304967], [10.287557, 0.003983, 10.298033], [10.310447, 2.07771, 8.252466], [8.253064, 4.15195, 0.008931], [8.229881, 6.169203, 2.090905], [10.290848, 4.124896, 2.087868], [10.254349, 6.223119, 0.010381], [8.222772, 4.113346, 4.1196], [8.233471, 6.172792, 6.179033], [10.286878, 4.12434, 6.18177], [10.287009, 6.177579, 4.130206], [8.236965, 4.122977, 8.231579], [8.23771, 6.177032, 10.284989], [10.28732, 4.143843, 10.287191], [10.292925, 6.189347, 8.236836], [8.283797, 8.19367, 0.010381], [8.276143, 10.300443, 2.09808], [10.308129, 8.24745, 2.082889], [10.283258, 10.293508, 0.008428], [8.238258, 8.22633, 4.130206], [8.239303, 10.283897, 6.182774], [10.292694, 8.232016, 6.193916], [10.287502, 10.28646, 4.150395], [8.250025, 8.232247, 8.236836], [8.287119, 10.283654, 10.283538], [10.313601, 8.252923, 10.304409], [10.312167, 10.301568, 8.253443], [2.327172, 0.266494, 0.230888]]}, "relaxed_by_dft_angstrom": {"symbols": ["Au", "Au", "Au", "Au", "Au", "Au", "Au", "Au", "Au", "Au", "Au", "Au", "Au", "Au", "Au", "Au", "Au", "Au", "Au", "Au", "Au", "Au", "Au", "Au", "Au", "Au", "Au", "Au", "Au", "Au", "Au", "Au", "Au", "Au", "Au", "Au", "Au", "Au", "Au", "Au", "Au", "Au", "Au", "Au", "Au", "Au", "Au", "Au", "Au", "Au", "Au", "Au", "Au", "Au", "Au", "Au", "Au", "Au", "Au", "Au", "Au", "Au", "Au", "Au", "Au", "Au", "Au", "Au", "Au", "Au", "Au", "Au", "Au", "Au", "Au", "Au", "Au", "Au", "Au", "Au", "Au", "Au", "Au", "Au", "Au", "Au", "Au", "Au", "Au", "Au", "Au", "Au", "Au", "Au", "Au", "Au", "Au", "Au", "Au", "Au", "Au", "Au", "Au", "Au", "Au", "Au", "Au", "Au", "Si"], "cell": [[12.3729, 0.0, 0.0], [0.0, 12.3729, 0.0], [0.0, 0.0, 12.3729]], "positions": [[-0.238133, -0.02886, -0.023581], [0.015159, 2.05537, 2.058722], [2.033631, -0.027048, 2.438054], [2.034017, 2.442867, -0.021248], [-0.085536, 0.001491, 4.222058], [-0.013333, 2.087197, 6.198573], [2.062337, 0.001659, 6.187546], [2.066026, 2.136754, 4.201384], [-0.056304, -0.000769, 8.188987], [-0.002488, 2.067792, 10.311891], [2.031852, -0.028827, 10.070407], [2.062732, 2.105028, 8.212729], [-0.087466, 4.22082, 0.004704], [-0.014107, 6.196187, 2.090609], [2.065855, 4.201063, 2.142338], [2.062351, 6.183674, 0.004592], [-0.015703, 4.130094, 4.133544], [-0.024096, 6.182354, 6.185576], [2.067218, 4.160723, 6.200203], [2.067023, 6.19827, 4.163899], [-0.017861, 4.130067, 8.243949], [-0.025688, 6.194676, 10.28869], [2.062726, 4.219922, 10.228123], [2.065053, 6.196919, 8.210479], [-0.054519, 8.187182, 0.002205], [-0.004316, 10.307905, 2.071541], [2.062229, 8.210359, 2.106679], [2.031819, 10.074089, -0.023581], [-0.018031, 8.241134, 4.133189], [-0.02628, 10.285941, 6.197148], [2.06484, 8.207395, 6.198758], [2.06217, 10.226686, 4.222058], [-0.020157, 8.236923, 8.240031], [-0.022749, 10.289473, 10.292538], [2.059967, 8.188383, 10.261261], [2.059909, 10.255918, 8.188987], [4.503545, -0.026661, -0.021248], [4.103738, 2.04306, 2.045223], [6.261741, 0.005177, 2.142338], [6.261196, 2.138989, 0.007632], [4.197432, 0.005348, 4.201384], [4.140419, 2.079741, 6.201212], [6.221401, 0.006539, 6.200203], [6.189407, 2.083957, 4.131634], [4.165707, 0.002054, 8.212729], [4.115525, 2.054846, 10.331181], [6.280601, 0.002047, 10.228123], [6.187369, 2.081942, 8.251724], [4.199668, 4.200517, 0.007632], [4.140686, 6.199207, 2.082363], [6.189512, 4.128834, 2.086626], [6.221578, 6.198497, 0.008779], [4.144636, 4.128729, 4.131634], [4.15036, 6.18601, 6.188819], [6.191953, 4.131275, 6.190378], [6.191737, 6.187618, 4.134011], [4.14262, 4.126691, 8.251724], [4.147841, 6.196726, 10.301295], [6.191137, 4.130459, 10.298924], [6.190953, 6.18549, 8.243952], [4.163917, 8.211568, 0.00445], [4.116048, 10.327381, 2.058722], [6.187077, 8.248766, 2.084517], [6.281499, 10.224755, 0.004704], [4.141934, 8.249069, 4.129421], [4.147875, 10.298888, 6.198573], [6.190687, 8.2413, 6.188131], [6.190772, 10.296519, 4.133544], [4.139656, 8.24635, 8.249097], [4.12847, 10.309733, 10.311891], [6.190577, 8.241596, 10.296968], [6.190746, 10.294361, 8.243949], [8.244353, 0.001673, 0.004592], [8.259885, 2.080007, 2.082363], [10.271037, 0.001551, 2.106679], [10.272247, 2.103239, 0.00445], [8.258949, 0.006345, 4.163899], [8.246688, 2.089681, 6.188819], [10.268073, 0.004161, 6.198758], [10.309748, 2.081256, 4.129421], [8.257597, 0.004375, 8.210479], [8.257404, 2.087163, 10.301295], [10.249062, -0.000711, 10.261261], [10.307028, 2.078977, 8.249097], [8.259175, 4.160899, 0.008779], [8.246478, 6.185799, 2.092441], [10.309445, 4.126399, 2.084517], [10.268056, 6.196874, 0.006785], [8.248296, 4.131059, 4.134011], [8.244831, 6.184153, 6.187028], [10.301978, 4.130009, 6.188131], [10.301729, 6.185086, 4.13324], [8.246168, 4.130275, 8.243952], [8.243273, 6.182595, 10.290701], [10.302274, 4.129899, 10.296968], [10.297965, 6.182847, 8.240191], [8.257553, 8.207377, 0.006785], [8.256866, 10.298115, 2.090609], [10.306632, 8.245953, 2.081898], [10.247861, 10.257703, 0.002205], [8.245764, 8.241051, 4.13324], [8.243032, 10.288125, 6.185576], [10.297784, 8.237106, 6.185865], [10.301812, 10.29419, 4.133189], [8.243526, 8.237287, 8.240191], [8.255354, 10.286533, 10.28869], [10.298042, 8.237364, 10.295106], [10.297602, 10.292065, 8.240031], [2.15713, 0.096451, 0.089438]]}}, {"cell": "clean Σ9(221) tilt boundary", "k_mesh": [4, 4, 2], "energy_eV": -1263693.6479817806, "stress_GPa": [[1.8215, -0.0, -0.0], [-0.0, 0.8446, -0.0224], [-0.0, -0.0224, 0.1522]], "total_site_moment_bohr_magnetons": 0.0, "start_made_by": "relaxation in the learned potential PET-OMat", "start_angstrom": {"symbols": ["Au", "Au", "Au", "Au", "Au", "Au", "Au", "Au", "Au", "Au", "Au", "Au", "Au", "Au", "Au", "Au", "Au", "Au", "Au", "Au", "Au", "Au", "Au", "Au", "Au", "Au", "Au", "Au", "Au", "Au", "Au", "Au", "Au", "Au", "Au", "Au", "Au", "Au", "Au", "Au", "Au", "Au", "Au", "Au", "Au", "Au", "Au", "Au", "Au", "Au", "Au", "Au", "Au", "Au", "Au", "Au", "Au", "Au", "Au", "Au", "Au", "Au", "Au", "Au", "Au", "Au", "Au", "Au", "Au", "Au", "Au", "Au", "Au", "Au", "Au", "Au", "Au", "Au", "Au", "Au", "Au", "Au", "Au", "Au", "Au", "Au", "Au", "Au", "Au", "Au", "Au", "Au", "Au", "Au", "Au", "Au"], "cell": [[8.748961, -0.0, -0.0], [-0.0, 8.748961, -0.0], [-0.0, 0.874896, 22.723757]], "positions": [[0.733412, 8.960013, 17.651786], [2.191572, 2.654693, 18.190773], [0.733412, 5.008933, 18.8799], [2.191572, 7.443583, 19.701152], [0.733412, 1.157521, 20.371398], [2.191572, 3.588873, 20.951993], [0.733412, 5.997183, 21.730097], [2.191572, 8.419217, 22.417087], [0.733412, 1.274692, 0.333305], [2.191572, 3.696726, 1.020296], [0.733412, 6.105035, 1.798399], [2.191572, 8.536388, 2.378995], [0.733412, 2.250326, 3.049241], [2.191572, 4.684976, 3.870492], [0.733412, 7.039216, 4.559619], [2.191572, 0.733896, 5.098607], [2.191572, 6.579051, 16.989356], [0.733412, 2.227644, 15.759791], [2.191572, 4.598527, 15.063931], [0.733412, 7.06246, 14.569688], [2.191572, 0.665099, 13.858661], [0.733412, 3.07793, 13.030464], [2.191572, 5.591557, 12.386317], [0.733412, 8.031318, 11.790418], [2.191572, 1.662591, 10.959975], [0.733412, 4.102352, 10.364076], [2.191572, 6.615979, 9.719929], [0.733412, 9.02881, 8.891731], [2.191572, 2.631449, 8.180705], [0.733412, 5.095382, 7.686462], [2.191572, 7.466265, 6.990602], [0.733412, 3.114858, 5.761037], [3.649732, 8.960013, 17.651786], [5.107893, 2.654693, 18.190773], [3.649732, 5.008933, 18.8799], [5.107893, 7.443583, 19.701152], [3.649732, 1.157521, 20.371398], [5.107893, 3.588873, 20.951993], [3.649732, 5.997183, 21.730097], [5.107893, 8.419217, 22.417087], [3.649732, 1.274692, 0.333305], [5.107893, 3.696726, 1.020296], [3.649732, 6.105035, 1.798399], [5.107893, 8.536388, 2.378995], [3.649732, 2.250326, 3.049241], [5.107893, 4.684976, 3.870492], [3.649732, 7.039216, 4.559619], [5.107893, 0.733896, 5.098607], [5.107893, 6.579051, 16.989356], [3.649732, 2.227644, 15.759791], [5.107893, 4.598527, 15.063931], [3.649732, 7.06246, 14.569688], [5.107893, 0.665099, 13.858661], [3.649732, 3.07793, 13.030464], [5.107893, 5.591557, 12.386317], [3.649732, 8.031318, 11.790418], [5.107893, 1.662591, 10.959975], [3.649732, 4.102352, 10.364076], [5.107893, 6.615979, 9.719929], [3.649732, 9.02881, 8.891731], [5.107893, 2.631449, 8.180705], [3.649732, 5.095382, 7.686462], [5.107893, 7.466265, 6.990602], [3.649732, 3.114858, 5.761037], [6.566053, 8.960013, 17.651786], [8.024213, 2.654693, 18.190773], [6.566053, 5.008933, 18.8799], [8.024213, 7.443583, 19.701152], [6.566053, 1.157521, 20.371398], [8.024213, 3.588873, 20.951993], [6.566053, 5.997183, 21.730097], [8.024213, 8.419217, 22.417087], [6.566053, 1.274692, 0.333305], [8.024213, 3.696726, 1.020296], [6.566053, 6.105035, 1.798399], [8.024213, 8.536388, 2.378995], [6.566053, 2.250326, 3.049241], [8.024213, 4.684976, 3.870492], [6.566053, 7.039216, 4.559619], [8.024213, 0.733896, 5.098607], [8.024213, 6.579051, 16.989356], [6.566053, 2.227644, 15.759791], [8.024213, 4.598527, 15.063931], [6.566053, 7.06246, 14.569688], [8.024213, 0.665099, 13.858661], [6.566053, 3.07793, 13.030464], [8.024213, 5.591557, 12.386317], [6.566053, 8.031318, 11.790418], [8.024213, 1.662591, 10.959975], [6.566053, 4.102352, 10.364076], [8.024213, 6.615979, 9.719929], [6.566053, 9.02881, 8.891731], [8.024213, 2.631449, 8.180705], [6.566053, 5.095382, 7.686462], [8.024213, 7.466265, 6.990602], [6.566053, 3.114858, 5.761037]]}, "relaxed_by_dft_angstrom": {"symbols": ["Au", "Au", "Au", "Au", "Au", "Au", "Au", "Au", "Au", "Au", "Au", "Au", "Au", "Au", "Au", "Au", "Au", "Au", "Au", "Au", "Au", "Au", "Au", "Au", "Au", "Au", "Au", "Au", "Au", "Au", "Au", "Au", "Au", "Au", "Au", "Au", "Au", "Au", "Au", "Au", "Au", "Au", "Au", "Au", "Au", "Au", "Au", "Au", "Au", "Au", "Au", "Au", "Au", "Au", "Au", "Au", "Au", "Au", "Au", "Au", "Au", "Au", "Au", "Au", "Au", "Au", "Au", "Au", "Au", "Au", "Au", "Au", "Au", "Au", "Au", "Au", "Au", "Au", "Au", "Au", "Au", "Au", "Au", "Au", "Au", "Au", "Au", "Au", "Au", "Au", "Au", "Au", "Au", "Au", "Au", "Au"], "cell": [[8.748961, 0.0, 0.0], [0.0, 8.748961, 0.0], [0.0, 0.874896, 22.723757]], "positions": [[0.733412, 8.955521, 17.629233], [2.191572, 2.656861, 18.177018], [0.733412, 5.007063, 18.882518], [2.191572, 7.455437, 19.694462], [0.733412, 1.166417, 20.348328], [2.191572, 3.591299, 20.96301], [0.733412, 6.002419, 21.722182], [2.191572, 8.431066, 22.413244], [0.733412, 1.262843, 0.337149], [2.191572, 3.69149, 1.02821], [0.733412, 6.10261, 1.787383], [2.191572, 8.527492, 2.402065], [0.733412, 2.238472, 3.055931], [2.191572, 4.686846, 3.867875], [0.733412, 7.037048, 4.573375], [2.191572, 0.738388, 5.12116], [2.191572, 6.568374, 16.993431], [0.733412, 2.22723, 15.748321], [2.191572, 4.59751, 15.075037], [0.733412, 7.068918, 14.577137], [2.191572, 0.666951, 13.856788], [0.733412, 3.088457, 13.025806], [2.191572, 5.590352, 12.39871], [0.733412, 8.030089, 11.785881], [2.191572, 1.66382, 10.964511], [0.733412, 4.103557, 10.351683], [2.191572, 6.605452, 9.724587], [0.733412, 9.026958, 8.893605], [2.191572, 2.624991, 8.173255], [0.733412, 5.096399, 7.675355], [2.191572, 7.466679, 7.002071], [0.733412, 3.125535, 5.756962], [3.649732, 8.955521, 17.629233], [5.107893, 2.656861, 18.177018], [3.649732, 5.007063, 18.882518], [5.107893, 7.455437, 19.694462], [3.649732, 1.166417, 20.348328], [5.107893, 3.591299, 20.96301], [3.649732, 6.002419, 21.722182], [5.107893, 8.431066, 22.413244], [3.649732, 1.262843, 0.337149], [5.107893, 3.69149, 1.02821], [3.649732, 6.10261, 1.787383], [5.107893, 8.527492, 2.402065], [3.649732, 2.238472, 3.055931], [5.107893, 4.686846, 3.867875], [3.649732, 7.037048, 4.573375], [5.107893, 0.738388, 5.12116], [5.107893, 6.568374, 16.993431], [3.649732, 2.22723, 15.748321], [5.107893, 4.59751, 15.075037], [3.649732, 7.068918, 14.577137], [5.107893, 0.666951, 13.856788], [3.649732, 3.088457, 13.025806], [5.107893, 5.590352, 12.39871], [3.649732, 8.030089, 11.785881], [5.107893, 1.66382, 10.964511], [3.649732, 4.103557, 10.351683], [5.107893, 6.605452, 9.724587], [3.649732, 9.026958, 8.893605], [5.107893, 2.624991, 8.173255], [3.649732, 5.096399, 7.675355], [5.107893, 7.466679, 7.002071], [3.649732, 3.125535, 5.756962], [6.566053, 8.955521, 17.629233], [8.024213, 2.656861, 18.177018], [6.566053, 5.007063, 18.882518], [8.024213, 7.455437, 19.694462], [6.566053, 1.166417, 20.348328], [8.024213, 3.591299, 20.96301], [6.566053, 6.002419, 21.722182], [8.024213, 8.431066, 22.413244], [6.566053, 1.262843, 0.337149], [8.024213, 3.69149, 1.02821], [6.566053, 6.10261, 1.787383], [8.024213, 8.527492, 2.402065], [6.566053, 2.238472, 3.055931], [8.024213, 4.686846, 3.867875], [6.566053, 7.037048, 4.573375], [8.024213, 0.738388, 5.12116], [8.024213, 6.568374, 16.993431], [6.566053, 2.22723, 15.748321], [8.024213, 4.59751, 15.075037], [6.566053, 7.068918, 14.577137], [8.024213, 0.666951, 13.856788], [6.566053, 3.088457, 13.025806], [8.024213, 5.590352, 12.39871], [6.566053, 8.030089, 11.785881], [8.024213, 1.66382, 10.964511], [6.566053, 4.103557, 10.351683], [8.024213, 6.605452, 9.724587], [6.566053, 9.026958, 8.893605], [8.024213, 2.624991, 8.173255], [6.566053, 5.096399, 7.675355], [8.024213, 7.466679, 7.002071], [6.566053, 3.125535, 5.756962]]}}, {"cell": "Σ9(221) tilt boundary with one Si", "site": "interstitial, with like sites only 2.91 Å apart, 8 neighbours at 2.41–2.66 Å and the next at 3.61", "energy_from_the_grain_eV": -0.733, "k_mesh": [4, 4, 2], "energy_eV": -1264332.5316063496, "stress_GPa": [[0.9237, -0.0, -0.0], [-0.0, -0.122, -0.0586], [-0.0, -0.0586, -1.0645]], "total_site_moment_bohr_magnetons": 0.0, "start_made_by": "relaxation in the learned potential PET-OMat", "start_angstrom": {"symbols": ["Au", "Au", "Au", "Au", "Au", "Au", "Au", "Au", "Au", "Au", "Au", "Au", "Au", "Au", "Au", "Au", "Au", "Au", "Au", "Au", "Au", "Au", "Au", "Au", "Au", "Au", "Au", "Au", "Au", "Au", "Au", "Au", "Au", "Au", "Au", "Au", "Au", "Au", "Au", "Au", "Au", "Au", "Au", "Au", "Au", "Au", "Au", "Au", "Au", "Au", "Au", "Au", "Au", "Au", "Au", "Au", "Au", "Au", "Au", "Au", "Au", "Au", "Au", "Au", "Au", "Au", "Au", "Au", "Au", "Au", "Au", "Au", "Au", "Au", "Au", "Au", "Au", "Au", "Au", "Au", "Au", "Au", "Au", "Au", "Au", "Au", "Au", "Au", "Au", "Au", "Au", "Au", "Au", "Au", "Au", "Au", "Si"], "cell": [[8.748961, 0.0, 0.0], [0.0, 8.748961, 0.0], [0.0, 0.874896, 22.723757]], "positions": [[0.733886, 8.969994, 17.668807], [2.18218, 2.704046, 18.175562], [0.733886, 5.026534, 18.932756], [2.185883, 7.464103, 19.745835], [0.733886, 1.189027, 20.366885], [2.190387, 3.602834, 20.992109], [0.733886, 6.011896, 21.759588], [2.189649, 8.44709, 22.442949], [0.733886, 1.271438, 0.355751], [2.190323, 3.69485, 1.055536], [0.733886, 6.10722, 1.802215], [2.190819, 8.534065, 2.423101], [0.733886, 2.239191, 3.071433], [2.190172, 4.692005, 3.880605], [0.733886, 7.044978, 4.568013], [2.192179, 0.743744, 5.136957], [2.168872, 6.552874, 17.022481], [0.733886, 2.204172, 15.744897], [2.201401, 4.578832, 15.123494], [0.733886, 7.054546, 14.58464], [2.166642, 0.680342, 13.778156], [0.733886, 3.114626, 13.035241], [2.195664, 5.618846, 12.432653], [0.733886, 8.027654, 11.743899], [2.191925, 1.690531, 10.94481], [0.733886, 4.128592, 10.37646], [2.182603, 6.592343, 9.703703], [0.733886, 9.031023, 8.881805], [2.190102, 2.630517, 8.174951], [0.733886, 5.086206, 7.675892], [2.184332, 7.456427, 6.992053], [0.733886, 3.127396, 5.760518], [3.577555, 8.966797, 17.736855], [5.108367, 2.714934, 18.204395], [3.639656, 5.020685, 18.942412], [5.108367, 7.472018, 19.759536], [3.648932, 1.197907, 20.394613], [5.108367, 3.605817, 21.010687], [3.649186, 6.011559, 21.76612], [5.108367, 8.445727, 22.453948], [3.649397, 1.272017, 0.371558], [5.108367, 3.698008, 1.062949], [3.647492, 6.107982, 1.806055], [5.108367, 8.531205, 2.429353], [3.648897, 2.240383, 3.07408], [5.108367, 4.693676, 3.880205], [3.648638, 7.042917, 4.573893], [5.108367, 0.745371, 5.136062], [5.108367, 6.49057, 17.067903], [3.6266, 2.192072, 15.727074], [5.108367, 4.582029, 15.081185], [3.617063, 7.091608, 14.581191], [5.108367, 0.780184, 13.552041], [3.627, 3.173063, 13.004555], [5.108367, 5.642196, 12.402105], [3.624059, 8.026432, 11.691737], [5.108367, 1.708121, 10.890334], [3.64588, 4.139868, 10.338476], [5.108367, 6.6014, 9.691534], [3.644093, 9.031338, 8.849647], [5.108367, 2.629562, 8.159261], [3.649279, 5.096696, 7.657413], [5.108367, 7.45741, 6.987418], [3.648267, 3.129265, 5.756006], [6.639178, 8.966797, 17.736855], [8.034553, 2.704046, 18.175562], [6.577077, 5.020685, 18.942412], [8.03085, 7.464103, 19.745835], [6.567801, 1.197907, 20.394613], [8.026346, 3.602834, 20.992109], [6.567547, 6.011559, 21.76612], [8.027084, 8.44709, 22.442949], [6.567336, 1.272017, 0.371558], [8.02641, 3.69485, 1.055536], [6.569241, 6.107982, 1.806055], [8.025915, 8.534065, 2.423101], [6.567836, 2.240383, 3.07408], [8.026561, 4.692005, 3.880605], [6.568095, 7.042917, 4.573893], [8.024554, 0.743744, 5.136957], [8.047861, 6.552874, 17.022481], [6.590133, 2.192072, 15.727074], [8.015332, 4.578832, 15.123494], [6.59967, 7.091608, 14.581191], [8.050091, 0.680342, 13.778156], [6.589733, 3.173063, 13.004555], [8.021069, 5.618846, 12.432653], [6.592674, 8.026432, 11.691737], [8.024808, 1.690531, 10.94481], [6.570854, 4.139868, 10.338476], [8.03413, 6.592343, 9.703703], [6.57264, 9.031338, 8.849647], [8.026631, 2.630517, 8.174951], [6.567454, 5.096696, 7.657413], [8.032401, 7.456427, 6.992053], [6.568466, 3.129265, 5.756006], [5.108367, 0.013883, 15.845219]]}, "relaxed_by_dft_angstrom": {"symbols": ["Au", "Au", "Au", "Au", "Au", "Au", "Au", "Au", "Au", "Au", "Au", "Au", "Au", "Au", "Au", "Au", "Au", "Au", "Au", "Au", "Au", "Au", "Au", "Au", "Au", "Au", "Au", "Au", "Au", "Au", "Au", "Au", "Au", "Au", "Au", "Au", "Au", "Au", "Au", "Au", "Au", "Au", "Au", "Au", "Au", "Au", "Au", "Au", "Au", "Au", "Au", "Au", "Au", "Au", "Au", "Au", "Au", "Au", "Au", "Au", "Au", "Au", "Au", "Au", "Au", "Au", "Au", "Au", "Au", "Au", "Au", "Au", "Au", "Au", "Au", "Au", "Au", "Au", "Au", "Au", "Au", "Au", "Au", "Au", "Au", "Au", "Au", "Au", "Au", "Au", "Au", "Au", "Au", "Au", "Au", "Au", "Si"], "cell": [[8.748961, 0.0, 0.0], [0.0, 8.748961, 0.0], [0.0, 0.874896, 22.723757]], "positions": [[0.733886, 8.975819, 17.679539], [2.178328, 2.710038, 18.198509], [0.733886, 5.038211, 18.943121], [2.186169, 7.462838, 19.747543], [0.733886, 1.181067, 20.383782], [2.191109, 3.600502, 20.997452], [0.733886, 6.011786, 21.766871], [2.190936, 8.442769, 22.450333], [0.733886, 1.274974, 0.359813], [2.189674, 3.698605, 1.058196], [0.733886, 6.109604, 1.808525], [2.190471, 8.538393, 2.421177], [0.733886, 2.240877, 3.07052], [2.190152, 4.692522, 3.884302], [0.733886, 7.043335, 4.568003], [2.193881, 0.740767, 5.134251], [2.169732, 6.558206, 17.012493], [0.733886, 2.216681, 15.757958], [2.200117, 4.583833, 15.099563], [0.733886, 7.05969, 14.572839], [2.167471, 0.68356, 13.787052], [0.733886, 3.106412, 13.030119], [2.194232, 5.616437, 12.408959], [0.733886, 8.031191, 11.747062], [2.194111, 1.686565, 10.938849], [0.733886, 4.121253, 10.367029], [2.183514, 6.595106, 9.698643], [0.733886, 9.031613, 8.884996], [2.188169, 2.630554, 8.167666], [0.733886, 5.085973, 7.667567], [2.18346, 7.460213, 6.991089], [0.733886, 3.116181, 5.757019], [3.57458, 8.97557, 17.757566], [5.108367, 2.731072, 18.206695], [3.638591, 5.028252, 18.945682], [5.108367, 7.464696, 19.760533], [3.649398, 1.189802, 20.40881], [5.108367, 3.600108, 21.008321], [3.648384, 6.007779, 21.769431], [5.108367, 8.440207, 22.460137], [3.650437, 1.278298, 0.374914], [5.108367, 3.703756, 1.062899], [3.647481, 6.11016, 1.811605], [5.108367, 8.536934, 2.423549], [3.649365, 2.245885, 3.074109], [5.108367, 4.694895, 3.883628], [3.648248, 7.043991, 4.572381], [5.108367, 0.744033, 5.129972], [5.108367, 6.480549, 17.058323], [3.617007, 2.205945, 15.745532], [5.108367, 4.571629, 15.063391], [3.613719, 7.075454, 14.56535], [5.108367, 0.787991, 13.569545], [3.624459, 3.160163, 12.999082], [5.108367, 5.62642, 12.380945], [3.630398, 8.027039, 11.699109], [5.108367, 1.698471, 10.891518], [3.646225, 4.128921, 10.32685], [5.108367, 6.602951, 9.685606], [3.647115, 9.033506, 8.847562], [5.108367, 2.632106, 8.153298], [3.647736, 5.09825, 7.652753], [5.108367, 7.460666, 6.983524], [3.648146, 3.125021, 5.754395], [6.642154, 8.97557, 17.757566], [8.038405, 2.710038, 18.198509], [6.578142, 5.028252, 18.945682], [8.030564, 7.462838, 19.747543], [6.567335, 1.189802, 20.40881], [8.025624, 3.600502, 20.997452], [6.568349, 6.007779, 21.769431], [8.025797, 8.442769, 22.450333], [6.566296, 1.278298, 0.374914], [8.027059, 3.698605, 1.058196], [6.569252, 6.11016, 1.811605], [8.026262, 8.538393, 2.421177], [6.567368, 2.245885, 3.074109], [8.026581, 4.692522, 3.884302], [6.568485, 7.043991, 4.572381], [8.022852, 0.740767, 5.134251], [8.047001, 6.558206, 17.012493], [6.599726, 2.205945, 15.745532], [8.016616, 4.583833, 15.099563], [6.603015, 7.075454, 14.56535], [8.049262, 0.68356, 13.787052], [6.592274, 3.160163, 12.999082], [8.022501, 5.616437, 12.408959], [6.586335, 8.027039, 11.699109], [8.022622, 1.686565, 10.938849], [6.570508, 4.128921, 10.32685], [8.033219, 6.595106, 9.698643], [6.569618, 9.033506, 8.847562], [8.028564, 2.630554, 8.167666], [6.568998, 5.09825, 7.652753], [8.033273, 7.460213, 6.991089], [6.568587, 3.125021, 5.754395], [5.108367, 0.00364, 15.847149]]}}, {"cell": "Σ9(221) tilt boundary with one Si", "site": "in place of one Au, 0.6 Å from site 1, with like sites only 2.92 Å apart, 7 neighbours at 2.41–2.69 Å and the next at 3.08", "energy_from_the_grain_eV": -0.476, "k_mesh": [4, 4, 2], "energy_eV": -1251168.8199092397, "stress_GPa": [[1.8174, 0.1698, 0.0022], [0.1698, 1.0141, 0.0367], [0.0022, 0.0367, 0.6066]], "total_site_moment_bohr_magnetons": 0.0, "start_made_by": "relaxation in the learned potential PET-OMat", "start_angstrom": {"symbols": ["Au", "Au", "Au", "Au", "Au", "Au", "Au", "Au", "Au", "Au", "Au", "Au", "Au", "Au", "Au", "Au", "Si", "Au", "Au", "Au", "Au", "Au", "Au", "Au", "Au", "Au", "Au", "Au", "Au", "Au", "Au", "Au", "Au", "Au", "Au", "Au", "Au", "Au", "Au", "Au", "Au", "Au", "Au", "Au", "Au", "Au", "Au", "Au", "Au", "Au", "Au", "Au", "Au", "Au", "Au", "Au", "Au", "Au", "Au", "Au", "Au", "Au", "Au", "Au", "Au", "Au", "Au", "Au", "Au", "Au", "Au", "Au", "Au", "Au", "Au", "Au", "Au", "Au", "Au", "Au", "Au", "Au", "Au", "Au", "Au", "Au", "Au", "Au", "Au", "Au", "Au", "Au", "Au", "Au", "Au", "Au"], "cell": [[8.748961, 0.0, 0.0], [0.0, 8.748961, 0.0], [0.0, 0.874896, 22.723757]], "positions": [[0.470975, 9.050319, 17.52079], [2.177349, 2.538281, 18.190009], [0.762263, 5.031724, 18.72915], [2.171381, 7.404612, 19.569095], [0.728486, 1.146326, 20.304845], [2.189699, 3.549088, 20.963725], [0.762694, 5.992689, 21.663971], [2.214356, 8.410781, 22.355093], [0.760882, 1.244709, 0.323826], [2.222579, 3.67777, 1.009751], [0.7701, 6.09448, 1.75755], [2.22457, 8.516313, 2.384243], [0.769472, 2.237907, 3.054124], [2.222527, 4.687408, 3.853596], [0.765263, 7.041418, 4.55852], [2.222033, 0.744818, 5.115635], [1.635338, 6.901059, 17.052432], [0.789913, 2.398341, 15.709825], [2.497075, 4.803889, 16.247591], [0.77941, 7.030327, 14.666668], [2.187025, 0.708082, 13.858324], [0.752444, 3.155539, 13.043335], [2.207384, 5.587745, 12.553684], [0.75447, 8.020035, 11.829907], [2.201399, 1.673549, 10.984404], [0.759568, 4.132096, 10.383429], [2.210349, 6.614913, 9.753781], [0.760607, 9.027454, 8.907028], [2.217145, 2.632869, 8.192967], [0.763023, 5.100742, 7.699986], [2.21817, 7.469994, 6.997387], [0.76458, 3.139222, 5.763434], [3.377645, 8.702489, 17.298628], [5.053661, 2.613546, 18.180835], [3.646837, 4.934777, 18.950701], [5.073981, 7.443715, 19.676534], [3.631893, 1.102564, 20.246387], [5.121592, 3.534963, 20.999003], [3.665064, 5.984099, 21.696788], [5.122349, 8.434229, 22.38449], [3.671988, 1.226107, 0.323576], [5.133383, 3.673166, 1.027796], [3.679634, 6.092484, 1.757286], [5.139786, 8.515329, 2.395091], [3.680859, 2.233961, 3.055411], [5.13825, 4.685733, 3.858974], [3.678184, 7.039042, 4.557861], [5.138413, 0.743546, 5.114473], [5.05794, 6.428547, 17.013425], [3.68495, 2.234158, 15.732257], [5.083555, 4.574686, 15.006873], [3.600981, 7.104208, 14.68009], [5.111379, 0.689073, 13.839204], [3.62245, 3.125163, 13.040271], [5.097566, 5.620714, 12.399072], [3.647356, 8.02915, 11.81017], [5.119689, 1.670548, 10.955852], [3.648764, 4.134648, 10.382156], [5.128146, 6.621672, 9.726899], [3.667928, 9.029835, 8.901446], [5.130773, 2.633303, 8.18248], [3.674317, 5.100899, 7.69557], [5.128584, 7.465443, 6.993043], [3.675876, 3.136702, 5.76368], [6.302345, 8.943046, 17.572603], [7.954331, 2.712037, 18.160769], [6.542247, 5.008317, 18.950013], [7.975593, 7.482982, 19.70362], [6.562976, 1.168436, 20.313639], [8.06499, 3.602011, 20.931002], [6.583165, 5.995141, 21.741892], [8.052528, 8.430592, 22.400583], [6.602507, 1.248516, 0.331721], [8.068162, 3.680818, 1.010567], [6.597973, 6.096318, 1.773247], [8.059076, 8.521308, 2.394775], [6.603221, 2.237864, 3.052678], [8.057238, 4.687579, 3.856534], [6.597234, 7.037052, 4.566385], [8.055963, 0.74388, 5.117257], [7.867251, 6.600995, 16.99475], [6.603468, 2.229263, 15.734568], [8.002537, 4.633454, 15.058817], [6.519082, 7.086836, 14.550433], [8.059146, 0.687565, 13.865631], [6.576408, 3.093084, 13.006988], [8.043352, 5.615614, 12.419693], [6.580703, 8.04886, 11.789741], [8.040357, 1.666688, 10.959246], [6.582814, 4.12158, 10.3576], [8.046226, 6.620336, 9.736333], [6.589137, 9.029418, 8.873889], [8.05342, 2.630518, 8.180669], [6.593905, 5.10193, 7.680989], [8.05847, 7.465034, 6.996231], [6.59484, 3.131504, 5.760564]]}, "relaxed_by_dft_angstrom": {"symbols": ["Au", "Au", "Au", "Au", "Au", "Au", "Au", "Au", "Au", "Au", "Au", "Au", "Au", "Au", "Au", "Au", "Si", "Au", "Au", "Au", "Au", "Au", "Au", "Au", "Au", "Au", "Au", "Au", "Au", "Au", "Au", "Au", "Au", "Au", "Au", "Au", "Au", "Au", "Au", "Au", "Au", "Au", "Au", "Au", "Au", "Au", "Au", "Au", "Au", "Au", "Au", "Au", "Au", "Au", "Au", "Au", "Au", "Au", "Au", "Au", "Au", "Au", "Au", "Au", "Au", "Au", "Au", "Au", "Au", "Au", "Au", "Au", "Au", "Au", "Au", "Au", "Au", "Au", "Au", "Au", "Au", "Au", "Au", "Au", "Au", "Au", "Au", "Au", "Au", "Au", "Au", "Au", "Au", "Au", "Au", "Au"], "cell": [[8.748961, 0.0, 0.0], [0.0, 8.748961, 0.0], [0.0, 0.874896, 22.723757]], "positions": [[0.478815, 9.058595, 17.534006], [2.182338, 2.546678, 18.22306], [0.764591, 5.039477, 18.738353], [2.176049, 7.397817, 19.574145], [0.726624, 1.132427, 20.328183], [2.186902, 3.55428, 20.961535], [0.755243, 5.989596, 21.67041], [2.209405, 8.402731, 22.361767], [0.755075, 1.247911, 0.328164], [2.215452, 3.683767, 1.009844], [0.765375, 6.097333, 1.765474], [2.220603, 8.523455, 2.380155], [0.766702, 2.238466, 3.049817], [2.222002, 4.689081, 3.85514], [0.764118, 7.037112, 4.561159], [2.223678, 0.736943, 5.112025], [1.64004, 6.913357, 17.024918], [0.797461, 2.422242, 15.727368], [2.500846, 4.79842, 16.25398], [0.777932, 7.020529, 14.63349], [2.18651, 0.712803, 13.870374], [0.758396, 3.153663, 13.045754], [2.210278, 5.591486, 12.529981], [0.753239, 8.032263, 11.825821], [2.202133, 1.676053, 10.980394], [0.759696, 4.125156, 10.373395], [2.209116, 6.612078, 9.750506], [0.758974, 9.025103, 8.907606], [2.216594, 2.625127, 8.180603], [0.758498, 5.095028, 7.690896], [2.217582, 7.464403, 6.99823], [0.765276, 3.129067, 5.755346], [3.379407, 8.705703, 17.324715], [5.054724, 2.60194, 18.209301], [3.66159, 4.951723, 18.945146], [5.074214, 7.435499, 19.671768], [3.632357, 1.099417, 20.282283], [5.11987, 3.540518, 20.998995], [3.659129, 5.981593, 21.701937], [5.118227, 8.419851, 22.388973], [3.669325, 1.236153, 0.327424], [5.129213, 3.682675, 1.029222], [3.675715, 6.100086, 1.76487], [5.140834, 8.522998, 2.388165], [3.676494, 2.236687, 3.049254], [5.138361, 4.685308, 3.858358], [3.678624, 7.038852, 4.556466], [5.137931, 0.740246, 5.10426], [5.081193, 6.448957, 16.993972], [3.688307, 2.239783, 15.751475], [5.078297, 4.579431, 14.995557], [3.606867, 7.093986, 14.655465], [5.114692, 0.694255, 13.851688], [3.621485, 3.122249, 13.044397], [5.099832, 5.615749, 12.379945], [3.647677, 8.037517, 11.815653], [5.119559, 1.673003, 10.961427], [3.650702, 4.125914, 10.373469], [5.124543, 6.625095, 9.722337], [3.668057, 9.028413, 8.904925], [5.130189, 2.63187, 8.178423], [3.674597, 5.097001, 7.689389], [5.125459, 7.472332, 6.992038], [3.677254, 3.129899, 5.755999], [6.30847, 8.950434, 17.588254], [7.965918, 2.702881, 18.187781], [6.550799, 5.001879, 18.932119], [7.977081, 7.466533, 19.704596], [6.559102, 1.149251, 20.333439], [8.059497, 3.594116, 20.934804], [6.577109, 5.984976, 21.737111], [8.04471, 8.417001, 22.403674], [6.598536, 1.251307, 0.330988], [8.060378, 3.685715, 1.010905], [6.594572, 6.101605, 1.780235], [8.054844, 8.522304, 2.393857], [6.599785, 2.242039, 3.048501], [8.055071, 4.684225, 3.855453], [6.596099, 7.032321, 4.571188], [8.056266, 0.739443, 5.10982], [7.878551, 6.608347, 16.979556], [6.602876, 2.243888, 15.757105], [7.99333, 4.635172, 15.031144], [6.523211, 7.084959, 14.52628], [8.062239, 0.692652, 13.884605], [6.577932, 3.084971, 13.007751], [8.046559, 5.615271, 12.392952], [6.58325, 8.056357, 11.789506], [8.042988, 1.672046, 10.960604], [6.582078, 4.116945, 10.353394], [8.043685, 6.621936, 9.72686], [6.587186, 9.031163, 8.880819], [8.051419, 2.627394, 8.174461], [6.590657, 5.102392, 7.676366], [8.057118, 7.469412, 6.996048], [6.595383, 3.12549, 5.758481]]}}, {"cell": "Σ9(221) tilt boundary with one Si", "site": "in place of one Au, 0.3 Å from site 3, with like sites only 2.92 Å apart, 7 neighbours at 2.45–2.69 Å and the next at 3.32", "energy_from_the_grain_eV": -0.403, "k_mesh": [4, 4, 2], "energy_eV": -1251168.750087326, "stress_GPa": [[1.9136, 0.0189, 0.0292], [0.0189, 1.1338, 0.2525], [0.0292, 0.2525, 0.5038]], "total_site_moment_bohr_magnetons": 0.0, "start_made_by": "relaxation in the learned potential PET-OMat", "start_angstrom": {"symbols": ["Au", "Au", "Au", "Au", "Au", "Au", "Au", "Au", "Au", "Au", "Au", "Au", "Au", "Au", "Au", "Au", "Au", "Au", "Au", "Au", "Au", "Au", "Au", "Au", "Au", "Au", "Au", "Au", "Au", "Au", "Au", "Au", "Au", "Au", "Au", "Au", "Au", "Au", "Au", "Au", "Au", "Au", "Au", "Au", "Au", "Au", "Au", "Au", "Au", "Au", "Au", "Au", "Au", "Au", "Au", "Au", "Au", "Au", "Au", "Au", "Au", "Au", "Au", "Au", "Au", "Au", "Au", "Au", "Au", "Au", "Au", "Au", "Au", "Au", "Au", "Au", "Au", "Au", "Au", "Au", "Au", "Au", "Si", "Au", "Au", "Au", "Au", "Au", "Au", "Au", "Au", "Au", "Au", "Au", "Au", "Au"], "cell": [[8.748961, 0.0, 0.0], [0.0, 8.748961, 0.0], [0.0, 0.874896, 22.723757]], "positions": [[0.682518, 8.792452, 17.438151], [2.182914, 2.514648, 18.224158], [0.724702, 4.863929, 18.915637], [2.173352, 7.385777, 19.686806], [0.710876, 1.011673, 20.279816], [2.177635, 3.492619, 20.998414], [0.710072, 5.945793, 21.680416], [2.182517, 8.376086, 22.401972], [0.730967, 1.183517, 0.333592], [2.184266, 3.653826, 1.025946], [0.732598, 6.080252, 1.764622], [2.197123, 8.505594, 2.409517], [0.738795, 2.237533, 3.058627], [2.200114, 4.702354, 3.856371], [0.744336, 7.056773, 4.578487], [2.203568, 0.770067, 5.121236], [2.213048, 6.436637, 17.078237], [0.730265, 2.289514, 15.788312], [2.008898, 4.704243, 15.020152], [0.714901, 7.402279, 14.845097], [2.212876, 0.793976, 13.831376], [0.748941, 3.155441, 12.984169], [2.206102, 5.72, 12.406926], [0.729255, 8.098086, 11.845411], [2.199534, 1.743517, 10.937025], [0.736735, 4.224984, 10.379229], [2.204288, 6.683572, 9.735013], [0.742159, 9.07276, 8.89707], [2.209502, 2.670255, 8.17237], [0.749067, 5.141624, 7.692558], [2.207155, 7.503514, 7.00655], [0.743395, 3.167502, 5.765277], [3.629556, 8.881162, 17.532132], [5.098218, 2.494228, 18.227182], [3.650234, 4.89267, 18.951032], [5.096676, 7.400419, 19.691539], [3.639154, 1.075773, 20.334803], [5.115167, 3.488517, 21.004117], [3.644633, 5.93976, 21.731404], [5.111289, 8.377964, 22.405543], [3.650344, 1.209089, 0.350165], [5.122093, 3.657685, 1.024186], [3.655379, 6.08059, 1.775576], [5.115824, 8.508009, 2.410597], [3.660111, 2.24096, 3.060872], [5.123157, 4.703086, 3.857731], [3.664151, 7.053962, 4.58028], [5.122703, 0.770372, 5.12409], [5.099609, 6.466406, 17.09044], [3.64103, 2.316668, 15.781854], [4.946894, 4.728373, 15.035198], [3.604654, 7.210848, 14.656137], [5.098881, 0.824649, 13.860174], [3.644655, 3.195292, 13.008363], [5.111438, 5.737219, 12.429442], [3.661877, 8.138896, 11.793914], [5.144792, 1.762079, 10.970947], [3.672849, 4.192822, 10.354189], [5.132116, 6.681853, 9.74223], [3.672364, 9.081761, 8.896937], [5.125833, 2.676949, 8.188794], [3.669488, 5.142619, 7.680334], [5.131395, 7.503136, 7.009257], [3.665374, 3.166715, 5.760255], [6.579711, 8.860016, 17.336958], [8.021387, 2.455269, 18.238815], [6.555018, 4.84795, 18.915844], [7.989848, 7.315308, 19.444377], [6.572081, 1.010348, 20.277421], [8.020866, 3.46249, 20.994456], [6.581533, 5.948296, 21.675285], [8.020692, 8.356912, 22.360228], [6.572163, 1.184992, 0.338095], [8.026044, 3.651572, 1.011024], [6.578088, 6.081692, 1.764495], [8.031517, 8.507389, 2.409114], [6.578963, 2.240966, 3.063678], [8.03504, 4.701567, 3.85632], [6.582137, 7.058354, 4.576332], [8.036634, 0.769159, 5.134017], [7.99413, 5.927935, 16.74828], [6.578502, 2.54172, 15.800949], [8.159136, 4.337953, 14.899873], [6.508753, 7.321904, 14.788291], [7.981855, 0.808608, 13.846216], [6.556157, 3.257852, 13.06842], [8.039911, 5.75049, 12.792591], [6.579436, 8.106416, 11.840002], [8.031022, 1.744463, 10.968637], [6.605991, 4.228499, 10.418604], [8.042774, 6.660615, 9.821642], [6.589948, 9.077377, 8.906005], [8.042988, 2.680446, 8.19918], [6.590574, 5.137309, 7.717547], [8.038163, 7.494715, 7.022686], [6.581176, 3.171794, 5.773961]]}, "relaxed_by_dft_angstrom": {"symbols": ["Au", "Au", "Au", "Au", "Au", "Au", "Au", "Au", "Au", "Au", "Au", "Au", "Au", "Au", "Au", "Au", "Au", "Au", "Au", "Au", "Au", "Au", "Au", "Au", "Au", "Au", "Au", "Au", "Au", "Au", "Au", "Au", "Au", "Au", "Au", "Au", "Au", "Au", "Au", "Au", "Au", "Au", "Au", "Au", "Au", "Au", "Au", "Au", "Au", "Au", "Au", "Au", "Au", "Au", "Au", "Au", "Au", "Au", "Au", "Au", "Au", "Au", "Au", "Au", "Au", "Au", "Au", "Au", "Au", "Au", "Au", "Au", "Au", "Au", "Au", "Au", "Au", "Au", "Au", "Au", "Au", "Au", "Si", "Au", "Au", "Au", "Au", "Au", "Au", "Au", "Au", "Au", "Au", "Au", "Au", "Au"], "cell": [[8.748961, 0.0, 0.0], [0.0, 8.748961, 0.0], [0.0, 0.874896, 22.723757]], "positions": [[0.675869, 8.790374, 17.458077], [2.18279, 2.503317, 18.237612], [0.726742, 4.876925, 18.90208], [2.175663, 7.380015, 19.681038], [0.71637, 1.015006, 20.310291], [2.178374, 3.49346, 20.992342], [0.713203, 5.945477, 21.681051], [2.183973, 8.363606, 22.406411], [0.731179, 1.192561, 0.337152], [2.187035, 3.658782, 1.019827], [0.734791, 6.078457, 1.771892], [2.195338, 8.502253, 2.405757], [0.737421, 2.237123, 3.053003], [2.201202, 4.696024, 3.858147], [0.744664, 7.046482, 4.583908], [2.203048, 0.762959, 5.11144], [2.217677, 6.441701, 17.060619], [0.73614, 2.279708, 15.804946], [2.01028, 4.695797, 15.003389], [0.722722, 7.420308, 14.833785], [2.213931, 0.803344, 13.818755], [0.748975, 3.167377, 12.982713], [2.209733, 5.720575, 12.389609], [0.726383, 8.09232, 11.843657], [2.197013, 1.74663, 10.937385], [0.738627, 4.218632, 10.370091], [2.199236, 6.684378, 9.726999], [0.74086, 9.075534, 8.904343], [2.209691, 2.671346, 8.169694], [0.747748, 5.14128, 7.685766], [2.204382, 7.515221, 7.007418], [0.742971, 3.155511, 5.763018], [3.634259, 8.873322, 17.556826], [5.103413, 2.49274, 18.235348], [3.650202, 4.876585, 18.92337], [5.098739, 7.394208, 19.685231], [3.64114, 1.065948, 20.35458], [5.109314, 3.490087, 21.000403], [3.644463, 5.931379, 21.716221], [5.109116, 8.36597, 22.41143], [3.648335, 1.206177, 0.354642], [5.116044, 3.660627, 1.022357], [3.655011, 6.079438, 1.78217], [5.115365, 8.505167, 2.4079], [3.657509, 2.238458, 3.057102], [5.121787, 4.69774, 3.860585], [3.663264, 7.045178, 4.587381], [5.122822, 0.761925, 5.11719], [5.104567, 6.462595, 17.072965], [3.647417, 2.284035, 15.795524], [4.887018, 4.713923, 15.024076], [3.611705, 7.224103, 14.642895], [5.106901, 0.836966, 13.842356], [3.647817, 3.186018, 12.993912], [5.114351, 5.732346, 12.418147], [3.664368, 8.13586, 11.785685], [5.148475, 1.763669, 10.967823], [3.670965, 4.193644, 10.344623], [5.131351, 6.676742, 9.735087], [3.671237, 9.082686, 8.901866], [5.124686, 2.676176, 8.182126], [3.66764, 5.144777, 7.668685], [5.131682, 7.510245, 7.010051], [3.665934, 3.153865, 5.758137], [6.57539, 8.866291, 17.371221], [8.021966, 2.457109, 18.264563], [6.557394, 4.865043, 18.915662], [7.994807, 7.326012, 19.471039], [6.565152, 1.018366, 20.310775], [8.021275, 3.481059, 20.991337], [6.573824, 5.946641, 21.680645], [8.020291, 8.350523, 22.366459], [6.569608, 1.193877, 0.340805], [8.025279, 3.658557, 1.009393], [6.575013, 6.078713, 1.772177], [8.030861, 8.503623, 2.400158], [6.576417, 2.237738, 3.056842], [8.035114, 4.695381, 3.856242], [6.581437, 7.048882, 4.5804], [8.037263, 0.757659, 5.121696], [7.99158, 5.983133, 16.756401], [6.586114, 2.55735, 15.814607], [8.194052, 4.352644, 14.932362], [6.504699, 7.346496, 14.785933], [7.985302, 0.823507, 13.832453], [6.562855, 3.2752, 13.078801], [8.038295, 5.752691, 12.808489], [6.58281, 8.098567, 11.835495], [8.031628, 1.751477, 10.968247], [6.599834, 4.216379, 10.409355], [8.039005, 6.652041, 9.822693], [6.588878, 9.077314, 8.91192], [8.041275, 2.679599, 8.192881], [6.588695, 5.135356, 7.707155], [8.037019, 7.500849, 7.024347], [6.582589, 3.158547, 5.768135]]}}, {"cell": "clean Σ11(113) tilt boundary", "k_mesh": [4, 4, 2], "energy_eV": -1263695.1050534805, "stress_GPa": [[1.6013, 0.0228, -0.0602], [0.0228, 1.009, -0.0839], [-0.0602, -0.0839, 0.1366]], "total_site_moment_bohr_magnetons": 0.0, "start_made_by": "relaxation in the learned potential PET-OMat", "start_angstrom": {"symbols": ["Au", "Au", "Au", "Au", "Au", "Au", "Au", "Au", "Au", "Au", "Au", "Au", "Au", "Au", "Au", "Au", "Au", "Au", "Au", "Au", "Au", "Au", "Au", "Au", "Au", "Au", "Au", "Au", "Au", "Au", "Au", "Au", "Au", "Au", "Au", "Au", "Au", "Au", "Au", "Au", "Au", "Au", "Au", "Au", "Au", "Au", "Au", "Au", "Au", "Au", "Au", "Au", "Au", "Au", "Au", "Au", "Au", "Au", "Au", "Au", "Au", "Au", "Au", "Au", "Au", "Au", "Au", "Au", "Au", "Au", "Au", "Au", "Au", "Au", "Au", "Au", "Au", "Au", "Au", "Au", "Au", "Au", "Au", "Au", "Au", "Au", "Au", "Au", "Au", "Au", "Au", "Au", "Au", "Au", "Au", "Au"], "cell": [[8.748961, 0.0, -0.0], [0.0, 9.672341, 0.0], [-1.45816, 0.322411, 20.203903]], "positions": [[1.474496, 0.889188, 15.903014], [1.472455, 3.501271, 17.052538], [0.012107, 1.27836, 18.371809], [0.009896, 3.880504, 19.562474], [2.925532, 1.340649, 0.649553], [2.923322, 3.942793, 1.840217], [1.462973, 1.719882, 3.159488], [1.460933, 4.331966, 4.309012], [0.013176, 3.117841, 14.535569], [1.46879, 0.89803, 13.159774], [1.469209, 3.515287, 12.022887], [0.009664, 1.307419, 10.686783], [2.925765, 3.913735, 9.525243], [1.46622, 1.705866, 8.18914], [1.466639, 4.323123, 7.052253], [2.922253, 2.103312, 5.676458], [2.932656, 5.725358, 15.903014], [2.930615, 8.337442, 17.052538], [1.470267, 6.114531, 18.371809], [1.468057, 8.716675, 19.562474], [4.383692, 6.17682, 0.649553], [4.381482, 8.778964, 1.840217], [2.921134, 6.556053, 3.159488], [2.919093, 9.168136, 4.309012], [1.471336, 7.954012, 14.535569], [2.92695, 5.734201, 13.159774], [2.927369, 8.351458, 12.022887], [1.467824, 6.143589, 10.686783], [4.383925, 8.749905, 9.525243], [2.92438, 6.542037, 8.18914], [2.924799, 9.159294, 7.052253], [4.380413, 6.939483, 5.676458], [4.390816, 0.889188, 15.903014], [4.388776, 3.501271, 17.052538], [2.928428, 1.27836, 18.371809], [2.926217, 3.880504, 19.562474], [5.841853, 1.340649, 0.649553], [5.839642, 3.942793, 1.840217], [4.379294, 1.719882, 3.159488], [4.377253, 4.331966, 4.309012], [2.929496, 3.117841, 14.535569], [4.38511, 0.89803, 13.159774], [4.385529, 3.515287, 12.022887], [2.925984, 1.307419, 10.686783], [5.842086, 3.913735, 9.525243], [4.382541, 1.705866, 8.18914], [4.382959, 4.323123, 7.052253], [5.838574, 2.103312, 5.676458], [5.848977, 5.725358, 15.903014], [5.846936, 8.337442, 17.052538], [4.386588, 6.114531, 18.371809], [4.384377, 8.716675, 19.562474], [7.300013, 6.17682, 0.649553], [7.297802, 8.778964, 1.840217], [5.837454, 6.556053, 3.159488], [5.835413, 9.168136, 4.309012], [4.387656, 7.954012, 14.535569], [5.84327, 5.734201, 13.159774], [5.843689, 8.351458, 12.022887], [4.384144, 6.143589, 10.686783], [7.300246, 8.749905, 9.525243], [5.840701, 6.542037, 8.18914], [5.84112, 9.159294, 7.052253], [7.296734, 6.939483, 5.676458], [7.307137, 0.889188, 15.903014], [7.305096, 3.501271, 17.052538], [5.844748, 1.27836, 18.371809], [5.842537, 3.880504, 19.562474], [0.009212, 1.340649, 0.649553], [0.007001, 3.942793, 1.840217], [7.295614, 1.719882, 3.159488], [7.293574, 4.331966, 4.309012], [5.845817, 3.117841, 14.535569], [7.301431, 0.89803, 13.159774], [7.30185, 3.515287, 12.022887], [5.842305, 1.307419, 10.686783], [0.009445, 3.913735, 9.525243], [7.298861, 1.705866, 8.18914], [7.29928, 4.323123, 7.052253], [0.005933, 2.103312, 5.676458], [0.016336, 5.725358, 15.903014], [0.014295, 8.337442, 17.052538], [7.302908, 6.114531, 18.371809], [7.300698, 8.716675, 19.562474], [1.467372, 6.17682, 0.649553], [1.465161, 8.778964, 1.840217], [0.004813, 6.556053, 3.159488], [0.002772, 9.168136, 4.309012], [7.303977, 7.954012, 14.535569], [0.010629, 5.734201, 13.159774], [0.011048, 8.351458, 12.022887], [7.300465, 6.143589, 10.686783], [1.467605, 8.749905, 9.525243], [0.00806, 6.542037, 8.18914], [0.008479, 9.159294, 7.052253], [1.464093, 6.939483, 5.676458]]}, "relaxed_by_dft_angstrom": {"symbols": ["Au", "Au", "Au", "Au", "Au", "Au", "Au", "Au", "Au", "Au", "Au", "Au", "Au", "Au", "Au", "Au", "Au", "Au", "Au", "Au", "Au", "Au", "Au", "Au", "Au", "Au", "Au", "Au", "Au", "Au", "Au", "Au", "Au", "Au", "Au", "Au", "Au", "Au", "Au", "Au", "Au", "Au", "Au", "Au", "Au", "Au", "Au", "Au", "Au", "Au", "Au", "Au", "Au", "Au", "Au", "Au", "Au", "Au", "Au", "Au", "Au", "Au", "Au", "Au", "Au", "Au", "Au", "Au", "Au", "Au", "Au", "Au", "Au", "Au", "Au", "Au", "Au", "Au", "Au", "Au", "Au", "Au", "Au", "Au", "Au", "Au", "Au", "Au", "Au", "Au", "Au", "Au", "Au", "Au", "Au", "Au"], "cell": [[8.748961, 0.0, 0.0], [0.0, 9.672341, 0.0], [-1.45816, 0.322411, 20.203903]], "positions": [[1.462733, 0.82337, 15.901835], [1.465332, 3.448402, 17.048125], [0.008065, 1.247848, 18.374719], [0.009498, 3.867455, 19.557189], [2.92593, 1.353698, 0.654838], [2.927363, 3.973306, 1.837307], [1.470097, 1.772751, 3.163901], [1.472696, 4.397784, 4.310191], [0.010022, 3.039723, 14.536268], [1.473554, 0.843399, 13.15572], [1.470501, 3.47619, 12.028495], [0.010741, 1.298794, 10.679949], [2.924688, 3.92236, 9.532078], [1.464928, 1.744964, 8.183531], [1.461875, 4.377754, 7.056307], [2.925407, 2.181431, 5.675758], [2.920893, 5.65954, 15.901835], [2.923492, 8.284573, 17.048125], [1.466226, 6.084018, 18.374719], [1.467659, 8.703626, 19.557189], [4.384091, 6.189869, 0.654838], [4.385524, 8.809476, 1.837307], [2.928257, 6.608922, 3.163901], [2.930856, 9.233954, 4.310191], [1.468182, 7.875893, 14.536268], [2.931714, 5.67957, 13.15572], [2.928662, 8.31236, 12.028495], [1.468901, 6.134964, 10.679949], [4.382848, 8.75853, 9.532078], [2.923088, 6.581134, 8.183531], [2.920035, 9.213925, 7.056307], [4.383567, 7.017601, 5.675758], [4.379053, 0.82337, 15.901835], [4.381652, 3.448402, 17.048125], [2.924386, 1.247848, 18.374719], [2.925819, 3.867455, 19.557189], [5.842251, 1.353698, 0.654838], [5.843684, 3.973306, 1.837307], [4.386417, 1.772751, 3.163901], [4.389017, 4.397784, 4.310191], [2.926343, 3.039723, 14.536268], [4.389874, 0.843399, 13.15572], [4.386822, 3.47619, 12.028495], [2.927061, 1.298794, 10.679949], [5.841008, 3.92236, 9.532078], [4.381248, 1.744964, 8.183531], [4.378195, 4.377754, 7.056307], [5.841727, 2.181431, 5.675758], [5.837213, 5.65954, 15.901835], [5.839812, 8.284573, 17.048125], [4.382546, 6.084018, 18.374719], [4.383979, 8.703626, 19.557189], [7.300411, 6.189869, 0.654838], [7.301844, 8.809476, 1.837307], [5.844578, 6.608922, 3.163901], [5.847177, 9.233954, 4.310191], [4.384503, 7.875893, 14.536268], [5.848035, 5.67957, 13.15572], [5.844982, 8.31236, 12.028495], [4.385221, 6.134964, 10.679949], [7.299168, 8.75853, 9.532078], [5.839408, 6.581134, 8.183531], [5.836355, 9.213925, 7.056307], [7.299887, 7.017601, 5.675758], [7.295373, 0.82337, 15.901835], [7.297973, 3.448402, 17.048125], [5.840706, 1.247848, 18.374719], [5.842139, 3.867455, 19.557189], [0.00961, 1.353698, 0.654838], [0.011043, 3.973306, 1.837307], [7.302738, 1.772751, 3.163901], [7.305337, 4.397784, 4.310191], [5.842663, 3.039723, 14.536268], [7.306195, 0.843399, 13.15572], [7.303142, 3.47619, 12.028495], [5.843382, 1.298794, 10.679949], [0.008368, 3.92236, 9.532078], [7.297568, 1.744964, 8.183531], [7.294516, 4.377754, 7.056307], [0.009086, 2.181431, 5.675758], [0.004572, 5.65954, 15.901835], [0.007172, 8.284573, 17.048125], [7.298866, 6.084018, 18.374719], [7.300299, 8.703626, 19.557189], [1.46777, 6.189869, 0.654838], [1.469203, 8.809476, 1.837307], [0.011937, 6.608922, 3.163901], [0.014536, 9.233954, 4.310191], [7.300823, 7.875893, 14.536268], [0.015394, 5.67957, 13.15572], [0.012341, 8.31236, 12.028495], [7.301542, 6.134964, 10.679949], [1.466528, 8.75853, 9.532078], [0.006767, 6.581134, 8.183531], [0.003715, 9.213925, 7.056307], [1.467247, 7.017601, 5.675758]]}}, {"cell": "Σ11(113) tilt boundary with one Si", "site": "interstitial, with the grains slid, 8 neighbours at 2.42–2.84 Å and the next at 3.39", "energy_from_the_grain_eV": -0.447, "k_mesh": [4, 4, 2], "energy_eV": -1264333.706381244, "stress_GPa": [[-0.0541, 0.0207, 0.0147], [0.0207, -0.7206, -0.0014], [0.0147, -0.0014, -1.0953]], "total_site_moment_bohr_magnetons": 0.0, "start_made_by": "relaxation in the learned potential PET-OMat", "start_angstrom": {"symbols": ["Au", "Au", "Au", "Au", "Au", "Au", "Au", "Au", "Au", "Au", "Au", "Au", "Au", "Au", "Au", "Au", "Au", "Au", "Au", "Au", "Au", "Au", "Au", "Au", "Au", "Au", "Au", "Au", "Au", "Au", "Au", "Au", "Au", "Au", "Au", "Au", "Au", "Au", "Au", "Au", "Au", "Au", "Au", "Au", "Au", "Au", "Au", "Au", "Au", "Au", "Au", "Au", "Au", "Au", "Au", "Au", "Au", "Au", "Au", "Au", "Au", "Au", "Au", "Au", "Au", "Au", "Au", "Au", "Au", "Au", "Au", "Au", "Au", "Au", "Au", "Au", "Au", "Au", "Au", "Au", "Au", "Au", "Au", "Au", "Au", "Au", "Au", "Au", "Au", "Au", "Au", "Au", "Au", "Au", "Au", "Au", "Si"], "cell": [[8.748961, 0.0, 0.0], [0.0, 9.672341, 0.0], [-1.45816, 0.322411, 20.203903]], "positions": [[0.814271, 0.959135, 15.86705], [0.81477, 3.614646, 17.134018], [-0.642204, 1.419175, 18.347747], [-0.635265, 4.084371, 19.608282], [2.277557, 1.568136, 0.59732], [2.281139, 4.223077, 1.901155], [0.824071, 2.021996, 3.037626], [0.832853, 4.646137, 4.408062], [-0.680205, 3.050632, 14.682267], [2.284426, 0.652245, 13.258701], [2.282587, 3.16784, 11.871455], [0.827768, 1.078613, 10.656012], [3.738179, 3.738129, 9.413783], [2.281001, 1.569328, 8.193362], [2.277385, 4.223915, 6.913056], [3.742285, 2.038873, 5.760491], [2.26634, 5.785621, 15.786117], [2.27051, 8.442399, 17.126123], [0.818674, 6.254387, 18.310482], [0.822318, 8.909078, 19.603289], [3.735076, 6.402928, 0.592951], [3.737776, 9.049008, 1.897645], [2.278824, 6.858273, 3.055383], [2.290463, 9.477574, 4.398103], [0.718066, 8.059533, 14.692009], [3.874328, 5.094534, 13.292867], [3.840307, 8.15459, 11.811646], [2.284503, 5.881462, 10.771656], [5.212425, 8.55884, 9.364985], [3.740878, 6.379779, 8.258144], [3.73464, 9.055358, 6.896872], [5.204986, 6.861441, 5.790529], [3.725498, 0.962643, 15.870273], [3.729854, 3.61631, 17.134415], [2.274264, 1.42598, 18.354296], [2.277148, 4.088891, 19.607361], [5.195242, 1.568508, 0.598139], [5.198513, 4.22199, 1.901885], [3.741362, 2.022672, 3.038912], [3.750262, 4.645096, 4.408692], [2.278847, 3.091359, 14.692439], [5.214561, 0.570182, 13.267073], [5.242812, 3.119907, 11.880612], [3.739177, 1.076299, 10.658638], [6.654887, 3.70469, 9.405526], [5.199057, 1.55715, 8.203996], [5.191745, 4.217636, 6.915402], [6.656884, 2.036922, 5.762155], [5.193609, 5.748699, 15.817755], [5.195801, 8.432803, 17.147691], [3.727862, 6.255549, 18.310433], [3.730653, 8.909909, 19.604362], [6.648543, 6.403903, 0.593247], [6.653515, 9.047462, 1.896485], [5.195442, 6.856994, 3.056202], [5.206665, 9.473851, 4.40265], [3.826273, 8.065513, 14.694712], [6.658843, 5.382567, 13.273232], [6.661368, 8.026479, 11.881545], [5.208283, 5.841936, 10.747072], [8.104233, 8.559924, 9.362631], [6.65951, 6.35983, 8.248887], [6.653889, 9.050722, 6.893885], [8.124657, 6.862908, 5.790236], [6.643518, 0.888408, 15.847806], [6.646364, 3.585331, 17.148188], [5.191714, 1.420067, 18.34929], [5.190527, 4.08537, 19.609107], [-0.639006, 1.568437, 0.597503], [-0.635102, 4.223102, 1.898972], [6.657792, 2.020303, 3.041028], [6.667384, 4.644165, 4.410337], [5.238298, 3.053288, 14.681726], [8.102639, 0.569094, 13.266595], [8.072311, 3.120127, 11.880528], [6.658186, 0.989886, 10.691411], [0.823513, 3.739084, 9.413161], [8.110688, 1.559092, 8.202886], [8.112279, 4.218399, 6.915197], [0.823106, 2.040117, 5.759104], [-0.663335, 5.746733, 15.8187], [-0.653343, 8.431308, 17.147182], [6.647308, 6.240213, 18.326809], [6.65107, 8.908334, 19.60659], [0.820542, 6.403472, 0.592633], [0.821221, 9.048165, 1.894036], [-0.637564, 6.85775, 3.055266], [-0.624629, 9.474559, 4.401833], [6.646649, 7.954259, 14.645035], [0.69461, 5.095253, 13.295263], [0.733492, 8.159978, 11.808584], [8.111803, 5.8422, 10.748838], [2.284656, 8.573608, 9.379036], [0.82809, 6.381009, 8.258265], [0.825595, 9.057019, 6.896186], [2.28995, 6.864299, 5.790211], [2.280141, 6.964664, 13.228843]]}, "relaxed_by_dft_angstrom": {"symbols": ["Au", "Au", "Au", "Au", "Au", "Au", "Au", "Au", "Au", "Au", "Au", "Au", "Au", "Au", "Au", "Au", "Au", "Au", "Au", "Au", "Au", "Au", "Au", "Au", "Au", "Au", "Au", "Au", "Au", "Au", "Au", "Au", "Au", "Au", "Au", "Au", "Au", "Au", "Au", "Au", "Au", "Au", "Au", "Au", "Au", "Au", "Au", "Au", "Au", "Au", "Au", "Au", "Au", "Au", "Au", "Au", "Au", "Au", "Au", "Au", "Au", "Au", "Au", "Au", "Au", "Au", "Au", "Au", "Au", "Au", "Au", "Au", "Au", "Au", "Au", "Au", "Au", "Au", "Au", "Au", "Au", "Au", "Au", "Au", "Au", "Au", "Au", "Au", "Au", "Au", "Au", "Au", "Au", "Au", "Au", "Au", "Si"], "cell": [[8.748961, 0.0, 0.0], [0.0, 9.672341, 0.0], [-1.45816, 0.322411, 20.203903]], "positions": [[0.817536, 0.972595, 15.842239], [0.818636, 3.622611, 17.142544], [-0.637059, 1.405267, 18.328643], [-0.636571, 4.072158, 19.619697], [2.280081, 1.555918, 0.581772], [2.281672, 4.224916, 1.908676], [0.826483, 2.024456, 3.033803], [0.819397, 4.650535, 4.409661], [-0.684235, 3.100696, 14.679705], [2.279657, 0.666735, 13.253703], [2.282316, 3.196074, 11.866497], [0.825227, 1.078304, 10.678062], [3.739445, 3.734178, 9.403221], [2.284068, 1.537529, 8.214268], [2.281267, 4.197588, 6.907417], [3.741172, 2.01143, 5.770504], [2.275375, 5.810155, 15.814883], [2.275477, 8.451134, 17.131854], [0.820052, 6.24531, 18.319042], [0.821727, 8.905477, 19.614383], [3.737231, 6.388182, 0.588171], [3.737723, 9.05366, 1.903044], [2.279789, 6.859056, 3.046494], [2.282155, 9.48052, 4.399252], [0.708896, 8.076757, 14.692296], [3.856364, 5.121802, 13.314964], [3.843214, 8.177475, 11.788049], [2.281844, 5.885552, 10.768503], [5.214568, 8.554664, 9.347043], [3.740872, 6.349203, 8.261481], [3.74136, 9.035769, 6.88622], [5.19937, 6.829359, 5.792266], [3.735242, 0.9776, 15.844019], [3.734475, 3.624557, 17.141731], [2.277344, 1.40898, 18.327254], [2.278239, 4.071756, 19.616758], [5.195577, 1.555489, 0.584204], [5.197068, 4.222997, 1.910149], [3.73958, 2.021045, 3.033705], [3.738372, 4.648799, 4.410946], [2.274341, 3.127275, 14.69309], [5.208679, 0.595012, 13.26801], [5.243583, 3.155208, 11.874125], [3.742282, 1.076133, 10.679647], [6.65815, 3.699205, 9.393575], [5.202142, 1.527277, 8.222965], [5.199079, 4.19542, 6.911071], [6.657472, 2.007218, 5.769474], [5.201954, 5.775255, 15.830363], [5.200172, 8.445063, 17.155082], [3.730385, 6.247381, 18.319524], [3.732263, 8.906944, 19.618196], [6.650631, 6.388926, 0.587392], [6.65284, 9.053777, 1.905821], [5.197861, 6.857037, 3.049285], [5.193618, 9.480453, 4.401838], [3.838754, 8.085848, 14.69353], [6.651298, 5.394444, 13.279463], [6.657412, 8.04389, 11.870343], [5.206014, 5.839396, 10.758834], [8.105399, 8.556825, 9.346472], [6.660051, 6.336193, 8.258035], [6.659973, 9.032567, 6.877744], [8.118072, 6.832175, 5.788356], [6.650859, 0.912885, 15.827641], [6.650465, 3.590991, 17.158488], [5.191604, 1.406656, 18.32921], [5.191562, 4.072422, 19.621018], [-0.637412, 1.55241, 0.584681], [-0.635979, 4.222513, 1.910611], [6.656143, 2.019674, 3.035245], [6.653803, 4.645307, 4.410658], [5.23631, 3.102881, 14.680068], [8.098753, 0.593001, 13.269302], [8.070471, 3.154275, 11.873347], [6.657601, 0.98657, 10.715737], [0.826209, 3.734751, 9.403327], [8.114463, 1.527777, 8.222797], [8.116214, 4.196954, 6.909103], [0.822311, 2.010946, 5.768854], [-0.656411, 5.771811, 15.830835], [-0.651873, 8.442715, 17.153902], [6.649114, 6.234013, 18.327861], [6.650466, 8.905397, 19.62142], [0.821032, 6.388915, 0.586937], [0.823598, 9.05625, 1.9022], [-0.63619, 6.859197, 3.045963], [-0.633908, 9.484316, 4.398273], [6.649226, 7.984707, 14.641509], [0.697217, 5.122417, 13.31787], [0.725004, 8.183252, 11.787582], [8.112697, 5.841485, 10.759572], [2.284615, 8.571458, 9.358701], [0.827566, 6.351655, 8.260587], [0.828386, 9.036176, 6.881729], [2.283789, 6.831423, 5.791025], [2.279324, 6.953022, 13.210763]]}}, {"cell": "Σ11(113) tilt boundary with one Si", "site": "interstitial, with like sites only 2.92 Å apart, 7 neighbours at 2.42–2.56 Å and the next at 3.06", "energy_from_the_grain_eV": -0.376, "k_mesh": [4, 4, 2], "energy_eV": -1264333.619834563, "stress_GPa": [[-0.0592, 0.0082, 0.0151], [0.0082, -0.8955, 0.5379], [0.0151, 0.5379, -1.2577]], "total_site_moment_bohr_magnetons": 0.0, "start_made_by": "relaxation in the learned potential PET-OMat", "start_angstrom": {"symbols": ["Au", "Au", "Au", "Au", "Au", "Au", "Au", "Au", "Au", "Au", "Au", "Au", "Au", "Au", "Au", "Au", "Au", "Au", "Au", "Au", "Au", "Au", "Au", "Au", "Au", "Au", "Au", "Au", "Au", "Au", "Au", "Au", "Au", "Au", "Au", "Au", "Au", "Au", "Au", "Au", "Au", "Au", "Au", "Au", "Au", "Au", "Au", "Au", "Au", "Au", "Au", "Au", "Au", "Au", "Au", "Au", "Au", "Au", "Au", "Au", "Au", "Au", "Au", "Au", "Au", "Au", "Au", "Au", "Au", "Au", "Au", "Au", "Au", "Au", "Au", "Au", "Au", "Au", "Au", "Au", "Au", "Au", "Au", "Au", "Au", "Au", "Au", "Au", "Au", "Au", "Au", "Au", "Au", "Au", "Au", "Au", "Si"], "cell": [[8.748961, 0.0, 0.0], [0.0, 9.672341, 0.0], [-1.45816, 0.322411, 20.203903]], "positions": [[2.827269, 0.702438, 15.615871], [1.250592, 2.772421, 16.951887], [-0.12438, 0.844873, 18.432222], [-0.083784, 3.576503, 19.535189], [2.833469, 1.193752, 0.706583], [2.834514, 3.844957, 1.845663], [1.380421, 1.737654, 3.204169], [1.387156, 4.392123, 4.31712], [-0.10371, 3.30192, 14.468994], [1.382174, 1.109059, 13.164062], [1.380764, 3.720988, 11.997004], [-0.073511, 1.508255, 10.691731], [2.836514, 4.109722, 9.526515], [1.378623, 1.896068, 8.205183], [1.372255, 4.498949, 7.058685], [2.835477, 2.250967, 5.705787], [4.381797, 5.6194, 15.670793], [2.826603, 7.982281, 17.084145], [1.277597, 5.911303, 18.567401], [1.379399, 8.504778, 19.66987], [4.293465, 6.047407, 0.788847], [4.297606, 8.730037, 1.930797], [2.84368, 6.585674, 3.249053], [2.840266, 9.256581, 4.364899], [1.381603, 8.161093, 14.493658], [2.843084, 5.945309, 13.215891], [2.840308, 8.545264, 12.001875], [1.385606, 6.338706, 10.716869], [4.295415, 8.940511, 9.542699], [2.834952, 6.721837, 8.217152], [2.834195, 9.334999, 7.09345], [4.295879, 7.089963, 5.726293], [5.779797, 0.684043, 15.629433], [4.406724, 2.772457, 16.952995], [2.831477, 0.90111, 18.439232], [2.834464, 3.607882, 19.556608], [5.754271, 1.194893, 0.706632], [5.758738, 3.846226, 1.847171], [4.297993, 1.746792, 3.209375], [4.302415, 4.395675, 4.317091], [2.8352, 3.315903, 14.465683], [4.305724, 1.108884, 13.163996], [4.297863, 3.721235, 11.996772], [2.840018, 1.509621, 10.696903], [5.75023, 4.112871, 9.527722], [4.293591, 1.897002, 8.204525], [4.289542, 4.50057, 7.058698], [5.754124, 2.252184, 5.707156], [7.200272, 5.56914, 15.696216], [5.757617, 7.907868, 17.051885], [4.382113, 5.913795, 18.568553], [4.292545, 8.50686, 19.669874], [7.225039, 6.031051, 0.794965], [7.219333, 8.718788, 1.915288], [5.75586, 6.585634, 3.249512], [5.760634, 9.256562, 4.365678], [4.290184, 8.16151, 14.493888], [5.763797, 5.944719, 13.190892], [5.755274, 8.544963, 11.998528], [4.292001, 6.339274, 10.718043], [7.213482, 8.941044, 9.541505], [5.75214, 6.723352, 8.219992], [5.751441, 9.336309, 7.094012], [7.21109, 7.084252, 5.721015], [8.623382, 0.681035, 15.6293], [7.203322, 3.04267, 17.038986], [5.789967, 0.847024, 18.432138], [5.752501, 3.577994, 19.535771], [-0.080683, 1.169451, 0.702933], [-0.078246, 3.826698, 1.845985], [7.214426, 1.738295, 3.205], [7.218603, 4.39302, 4.319741], [5.77203, 3.303683, 14.469638], [7.217981, 1.091415, 13.151323], [7.21354, 3.710414, 11.986641], [5.752791, 1.508508, 10.691491], [-0.077196, 4.112785, 9.527818], [7.211081, 1.897247, 8.207354], [7.205723, 4.4997, 7.062259], [-0.080071, 2.250417, 5.705831], [1.269114, 5.618651, 15.66827], [-0.104108, 7.904335, 17.051025], [7.204209, 5.765178, 18.468928], [7.210026, 8.407529, 19.626999], [1.362739, 6.030709, 0.795202], [1.375169, 8.717538, 1.914702], [-0.074855, 6.579322, 3.2483], [-0.074157, 9.251984, 4.363811], [7.209691, 8.124864, 14.492356], [-0.078533, 5.944187, 13.189836], [-0.07354, 8.544584, 11.99894], [7.213633, 6.338482, 10.714666], [1.380473, 8.94036, 9.542413], [-0.080537, 6.723146, 8.217053], [-0.081596, 9.334751, 7.091415], [1.379184, 7.083878, 5.720198], [2.835857, 4.637769, 17.211832]]}, "relaxed_by_dft_angstrom": {"symbols": ["Au", "Au", "Au", "Au", "Au", "Au", "Au", "Au", "Au", "Au", "Au", "Au", "Au", "Au", "Au", "Au", "Au", "Au", "Au", "Au", "Au", "Au", "Au", "Au", "Au", "Au", "Au", "Au", "Au", "Au", "Au", "Au", "Au", "Au", "Au", "Au", "Au", "Au", "Au", "Au", "Au", "Au", "Au", "Au", "Au", "Au", "Au", "Au", "Au", "Au", "Au", "Au", "Au", "Au", "Au", "Au", "Au", "Au", "Au", "Au", "Au", "Au", "Au", "Au", "Au", "Au", "Au", "Au", "Au", "Au", "Au", "Au", "Au", "Au", "Au", "Au", "Au", "Au", "Au", "Au", "Au", "Au", "Au", "Au", "Au", "Au", "Au", "Au", "Au", "Au", "Au", "Au", "Au", "Au", "Au", "Au", "Si"], "cell": [[8.748961, 0.0, 0.0], [0.0, 9.672341, 0.0], [-1.45816, 0.322411, 20.203903]], "positions": [[2.839036, 0.711712, 15.62228], [1.26506, 2.795549, 16.933414], [-0.12293, 0.877108, 18.435954], [-0.086087, 3.582804, 19.539096], [2.83454, 1.191691, 0.707823], [2.83305, 3.82886, 1.848953], [1.378012, 1.711386, 3.20112], [1.380647, 4.363952, 4.30453], [-0.102107, 3.323345, 14.452156], [1.373219, 1.112921, 13.170186], [1.376579, 3.726871, 11.981493], [-0.076805, 1.501546, 10.693632], [2.83386, 4.113344, 9.51113], [1.379521, 1.901872, 8.202999], [1.375596, 4.506717, 7.044372], [2.839246, 2.238767, 5.700048], [4.410387, 5.612816, 15.669039], [2.833948, 7.994354, 17.109169], [1.277477, 5.919811, 18.583479], [1.376693, 8.514065, 19.660594], [4.294052, 6.050487, 0.800781], [4.295757, 8.707951, 1.917768], [2.838641, 6.563934, 3.254164], [2.838552, 9.232507, 4.352892], [1.379586, 8.177506, 14.51981], [2.832648, 5.951766, 13.224245], [2.834167, 8.544813, 12.014108], [1.379327, 6.337183, 10.719381], [4.292359, 8.947867, 9.544932], [2.83683, 6.727685, 8.225132], [2.837066, 9.341515, 7.088577], [4.2957, 7.083555, 5.729063], [5.792066, 0.69683, 15.639334], [4.406578, 2.793435, 16.933935], [2.833216, 0.933744, 18.440903], [2.83543, 3.627832, 19.578237], [5.754511, 1.191871, 0.707071], [5.756691, 3.830664, 1.851135], [4.298111, 1.714821, 3.204111], [4.298121, 4.367587, 4.307424], [2.837343, 3.336502, 14.44254], [4.297777, 1.112737, 13.169848], [4.29389, 3.725201, 11.97997], [2.834554, 1.504552, 10.701292], [5.74931, 4.115114, 9.511056], [4.294505, 1.902631, 8.204907], [4.293401, 4.508986, 7.048605], [5.756915, 2.23999, 5.701624], [7.210514, 5.56487, 15.704639], [5.763549, 7.919519, 17.068606], [4.389041, 5.9214, 18.584207], [4.291601, 8.514893, 19.660289], [7.222838, 6.029921, 0.800519], [7.214476, 8.694663, 1.90534], [5.754191, 6.563922, 3.258384], [5.75855, 9.232196, 4.353745], [4.290315, 8.174855, 14.519454], [5.759677, 5.948386, 13.192443], [5.747376, 8.542425, 12.007205], [4.287944, 6.336896, 10.723453], [7.211055, 8.942969, 9.539771], [5.750737, 6.730896, 8.224308], [5.7517, 9.343971, 7.087565], [7.212037, 7.082379, 5.726197], [8.63419, 0.698625, 15.638543], [7.209907, 3.037629, 17.039318], [5.79118, 0.876321, 18.437201], [5.753319, 3.58415, 19.540605], [-0.080281, 1.160177, 0.70884], [-0.080486, 3.813119, 1.839023], [7.215014, 1.712342, 3.201824], [7.215296, 4.365908, 4.308532], [5.779193, 3.320834, 14.453909], [7.210633, 1.088039, 13.154316], [7.209724, 3.710752, 11.967534], [5.749106, 1.502317, 10.695278], [-0.07772, 4.114675, 9.511438], [7.211916, 1.901253, 8.204621], [7.208883, 4.508118, 7.048098], [-0.077365, 2.23642, 5.701769], [1.263052, 5.617584, 15.669061], [-0.095681, 7.920685, 17.06918], [7.208248, 5.778304, 18.476046], [7.209376, 8.417084, 19.620792], [1.361941, 6.028908, 0.800001], [1.376733, 8.695312, 1.906452], [-0.078749, 6.559682, 3.255515], [-0.076987, 9.226193, 4.352516], [7.209287, 8.14345, 14.516088], [-0.091806, 5.950717, 13.192321], [-0.077671, 8.543262, 12.007019], [7.20978, 6.335211, 10.711684], [1.378747, 8.945984, 9.541458], [-0.078143, 6.72773, 8.218179], [-0.07897, 9.340748, 7.085285], [1.383868, 7.079504, 5.723436], [2.835029, 4.621926, 17.222029]]}}, {"cell": "Σ11(113) tilt boundary with one Si", "site": "in place of one Au, 0.4 Å from site 1, with like sites only 2.75 Å apart, 7 neighbours at 2.48–2.71 Å and the next at 3.08", "energy_from_the_grain_eV": -0.313, "k_mesh": [4, 4, 2], "energy_eV": -1251170.120890089, "stress_GPa": [[1.4732, 0.0167, -0.0287], [0.0167, 1.0935, -0.0224], [-0.0287, -0.0224, 0.334]], "total_site_moment_bohr_magnetons": 0.0, "start_made_by": "relaxation in the learned potential PET-OMat", "start_angstrom": {"symbols": ["Au", "Au", "Au", "Au", "Au", "Au", "Au", "Au", "Au", "Au", "Au", "Au", "Au", "Au", "Au", "Au", "Au", "Au", "Au", "Au", "Au", "Au", "Au", "Au", "Au", "Au", "Au", "Au", "Au", "Au", "Au", "Au", "Au", "Au", "Au", "Au", "Au", "Au", "Au", "Au", "Au", "Au", "Au", "Au", "Au", "Au", "Au", "Au", "Au", "Au", "Au", "Au", "Au", "Au", "Au", "Au", "Au", "Au", "Au", "Au", "Au", "Au", "Au", "Au", "Au", "Au", "Au", "Au", "Au", "Au", "Au", "Si", "Au", "Au", "Au", "Au", "Au", "Au", "Au", "Au", "Au", "Au", "Au", "Au", "Au", "Au", "Au", "Au", "Au", "Au", "Au", "Au", "Au", "Au", "Au", "Au"], "cell": [[8.748961, 0.0, 0.0], [0.0, 9.672341, 0.0], [-1.45816, 0.322411, 20.203903]], "positions": [[1.445698, 0.803239, 15.91061], [1.447878, 3.433084, 17.064464], [-0.006741, 1.250858, 18.392108], [-0.013866, 3.871148, 19.591087], [2.912732, 1.360385, 0.660641], [2.945728, 3.984217, 1.850781], [1.485569, 1.773829, 3.174989], [1.623775, 4.394034, 4.345986], [0.001333, 3.022627, 14.541674], [1.473802, 0.824444, 13.164313], [1.467893, 3.457728, 12.030876], [0.009965, 1.301643, 10.681107], [2.92442, 3.915397, 9.536912], [1.480903, 1.748757, 8.222588], [1.413668, 4.380025, 7.063716], [2.944164, 2.189717, 5.699989], [2.906107, 5.638625, 15.906732], [2.911562, 8.270295, 17.060112], [1.450794, 6.077816, 18.382953], [1.451404, 8.704815, 19.572855], [4.375747, 6.21393, 0.647702], [4.375481, 8.831214, 1.85198], [2.950233, 6.626526, 3.180263], [2.933823, 9.242119, 4.341851], [1.46008, 7.851036, 14.545174], [2.930713, 5.647018, 13.156806], [2.929309, 8.278212, 12.044808], [1.455782, 6.102684, 10.678181], [4.393958, 8.731701, 9.573394], [2.921433, 6.576107, 8.21153], [2.937223, 9.223357, 7.098663], [4.377621, 7.050892, 5.701639], [4.365341, 0.805802, 15.914812], [4.372356, 3.436731, 17.055468], [2.910644, 1.240695, 18.385664], [2.915484, 3.870455, 19.553202], [5.843119, 1.370349, 0.682555], [5.837821, 4.011939, 1.801451], [4.379303, 1.789048, 3.168711], [4.580605, 4.414626, 4.331692], [2.91778, 3.012225, 14.551817], [4.395316, 0.821218, 13.166163], [4.393295, 3.452445, 12.029203], [2.933746, 1.289721, 10.70907], [5.872824, 3.919434, 9.456385], [4.38667, 1.742818, 8.235055], [4.356776, 4.373244, 7.058183], [5.796742, 2.098946, 5.7461], [5.825462, 5.644999, 15.909728], [5.829683, 8.276365, 17.062269], [4.372619, 6.089203, 18.376025], [4.37764, 8.724142, 19.574454], [7.313312, 6.238068, 0.638164], [7.305262, 8.872416, 1.872044], [5.865788, 6.683754, 3.164045], [5.854959, 9.299541, 4.325367], [4.376678, 7.851982, 14.546319], [5.845859, 5.653021, 13.15956], [5.848632, 8.289651, 12.042977], [4.396876, 6.094377, 10.674815], [7.309168, 8.740579, 9.55528], [5.865312, 6.513638, 8.149287], [5.844284, 9.210368, 7.125499], [7.302192, 7.182005, 5.694434], [7.279906, 0.810051, 15.913531], [7.284174, 3.439002, 17.060226], [5.83123, 1.25221, 18.393436], [5.843978, 3.882811, 19.568451], [-0.014931, 1.386261, 0.706399], [0.027116, 4.008445, 1.925418], [7.298381, 1.993951, 3.323293], [7.212461, 4.624847, 3.954835], [5.836876, 3.022295, 14.538196], [7.308815, 0.830995, 13.163796], [7.303207, 3.461115, 12.008872], [5.862866, 1.298907, 10.681526], [-0.021745, 3.927251, 9.473977], [7.317301, 1.823778, 8.162798], [7.297515, 4.422811, 6.41524], [0.081046, 2.121956, 5.711631], [-0.00924, 5.641169, 15.907713], [-0.005685, 8.274649, 17.059131], [7.298271, 6.092066, 18.383466], [7.295374, 8.730582, 19.579667], [1.462062, 6.193102, 0.684449], [1.454691, 8.803611, 1.865053], [0.015574, 6.569378, 3.265961], [0.013573, 9.272883, 4.317262], [7.292063, 7.858002, 14.545295], [0.01137, 5.656065, 13.158628], [0.011261, 8.293237, 12.041387], [7.296247, 6.109032, 10.675084], [1.473216, 8.739416, 9.567784], [-0.028935, 6.536915, 8.163663], [0.029807, 9.219314, 7.110608], [1.498725, 7.038232, 5.716996]]}, "relaxed_by_dft_angstrom": {"symbols": ["Au", "Au", "Au", "Au", "Au", "Au", "Au", "Au", "Au", "Au", "Au", "Au", "Au", "Au", "Au", "Au", "Au", "Au", "Au", "Au", "Au", "Au", "Au", "Au", "Au", "Au", "Au", "Au", "Au", "Au", "Au", "Au", "Au", "Au", "Au", "Au", "Au", "Au", "Au", "Au", "Au", "Au", "Au", "Au", "Au", "Au", "Au", "Au", "Au", "Au", "Au", "Au", "Au", "Au", "Au", "Au", "Au", "Au", "Au", "Au", "Au", "Au", "Au", "Au", "Au", "Au", "Au", "Au", "Au", "Au", "Au", "Si", "Au", "Au", "Au", "Au", "Au", "Au", "Au", "Au", "Au", "Au", "Au", "Au", "Au", "Au", "Au", "Au", "Au", "Au", "Au", "Au", "Au", "Au", "Au", "Au"], "cell": [[8.748961, 0.0, 0.0], [0.0, 9.672341, 0.0], [-1.45816, 0.322411, 20.203903]], "positions": [[1.448864, 0.810886, 15.90936], [1.454489, 3.439957, 17.060499], [-0.003121, 1.26153, 18.389206], [-0.015808, 3.883892, 19.595106], [2.916237, 1.370819, 0.656596], [2.9365, 3.995622, 1.831734], [1.484355, 1.77533, 3.175671], [1.674627, 4.39347, 4.344455], [0.002153, 3.026258, 14.536473], [1.471496, 0.826393, 13.159428], [1.464532, 3.462406, 12.021705], [0.0059, 1.296941, 10.678123], [2.926646, 3.91378, 9.538865], [1.473604, 1.749971, 8.220862], [1.429376, 4.378318, 7.057267], [2.943673, 2.170531, 5.699649], [2.90929, 5.642772, 15.910102], [2.912047, 8.274642, 17.066028], [1.451286, 6.082346, 18.386409], [1.451688, 8.716348, 19.576044], [4.379878, 6.217099, 0.643179], [4.380282, 8.835029, 1.845338], [2.935319, 6.649651, 3.159225], [2.931698, 9.244401, 4.333616], [1.461792, 7.857516, 14.552012], [2.931384, 5.657514, 13.159872], [2.927418, 8.285918, 12.039184], [1.459652, 6.106937, 10.684231], [4.396155, 8.731625, 9.559542], [2.925843, 6.571663, 8.208031], [2.933907, 9.223425, 7.096258], [4.3757, 7.057386, 5.69873], [4.368709, 0.808519, 15.911489], [4.374153, 3.435469, 17.054548], [2.91347, 1.250202, 18.381948], [2.92097, 3.875987, 19.558064], [5.848367, 1.370074, 0.680514], [5.834415, 4.003929, 1.81993], [4.3751, 1.783812, 3.160004], [4.560274, 4.416077, 4.325556], [2.919055, 3.018961, 14.539577], [4.395439, 0.822115, 13.161016], [4.390865, 3.456911, 12.024167], [2.930686, 1.281772, 10.700101], [5.87183, 3.929588, 9.458717], [4.389273, 1.744139, 8.228392], [4.369509, 4.372534, 7.056595], [5.796925, 2.093448, 5.733031], [5.828369, 5.643516, 15.915807], [5.830589, 8.278365, 17.0653], [4.37416, 6.082909, 18.376898], [4.376398, 8.726334, 19.569452], [7.30799, 6.226601, 0.632253], [7.308529, 8.848988, 1.856304], [5.855876, 6.670383, 3.167675], [5.858278, 9.289631, 4.305542], [4.379265, 7.857467, 14.548637], [5.845704, 5.656085, 13.166948], [5.848634, 8.289833, 12.038899], [4.393846, 6.103376, 10.684193], [7.306131, 8.739202, 9.546067], [5.864654, 6.521471, 8.163122], [5.843712, 9.211078, 7.106693], [7.302049, 7.164392, 5.704927], [7.283367, 0.810606, 15.911136], [7.290341, 3.438643, 17.064325], [5.835168, 1.255339, 18.39052], [5.843526, 3.875956, 19.584383], [-0.005726, 1.392555, 0.706427], [0.019817, 4.011411, 1.95727], [7.30352, 1.971343, 3.312534], [7.16364, 4.581814, 4.024739], [5.840784, 3.026752, 14.536382], [7.306366, 0.831489, 13.15787], [7.302703, 3.467117, 12.003864], [5.857336, 1.297652, 10.676788], [-0.019478, 3.930615, 9.468302], [7.312278, 1.81313, 8.159203], [7.313974, 4.435282, 6.499763], [0.080866, 2.11546, 5.707638], [-0.005024, 5.643498, 15.912831], [-0.002464, 8.279877, 17.066067], [7.295297, 6.08878, 18.382642], [7.297103, 8.731439, 19.575721], [1.448035, 6.20269, 0.681302], [1.446709, 8.808994, 1.86119], [-0.003954, 6.525321, 3.29128], [0.010331, 9.255517, 4.301534], [7.294042, 7.859546, 14.550242], [0.012378, 5.659484, 13.1638], [0.010851, 8.293215, 12.040261], [7.298746, 6.112105, 10.683178], [1.46673, 8.736409, 9.556279], [-0.021156, 6.535467, 8.173867], [0.02948, 9.21559, 7.09704], [1.500637, 7.038981, 5.71251]]}}, {"cell": "clean Σ5(100) twist boundary", "k_mesh": [4, 4, 2], "energy_eV": -1316346.947718376, "stress_GPa": [[1.8846, -0.038, -0.0541], [-0.038, 1.7833, 0.018], [-0.0541, 0.018, 0.1908]], "total_site_moment_bohr_magnetons": 0.0, "start_made_by": "relaxation in the learned potential PET-OMat", "start_angstrom": {"symbols": ["Au", "Au", "Au", "Au", "Au", "Au", "Au", "Au", "Au", "Au", "Au", "Au", "Au", "Au", "Au", "Au", "Au", "Au", "Au", "Au", "Au", "Au", "Au", "Au", "Au", "Au", "Au", "Au", "Au", "Au", "Au", "Au", "Au", "Au", "Au", "Au", "Au", "Au", "Au", "Au", "Au", "Au", "Au", "Au", "Au", "Au", "Au", "Au", "Au", "Au", "Au", "Au", "Au", "Au", "Au", "Au", "Au", "Au", "Au", "Au", "Au", "Au", "Au", "Au", "Au", "Au", "Au", "Au", "Au", "Au", "Au", "Au", "Au", "Au", "Au", "Au", "Au", "Au", "Au", "Au", "Au", "Au", "Au", "Au", "Au", "Au", "Au", "Au", "Au", "Au", "Au", "Au", "Au", "Au", "Au", "Au", "Au", "Au", "Au", "Au"], "cell": [[8.748961, -2.91632, 0.0], [2.91632, 8.748961, 0.0], [1.749792, -0.583264, 21.268301]], "positions": [[10.52832, 2.248546, 17.20622], [4.685574, 2.324675, 16.860195], [4.673985, 5.31329, 17.206249], [7.675675, 2.337467, 17.205697], [10.43812, -0.601266, 17.205359], [11.928068, 3.802462, 19.191777], [6.127068, 3.735578, 19.197805], [9.05504, 0.870618, 19.289798], [3.24663, 0.924336, 19.188972], [3.276237, 3.7679, 19.193999], [0.018773, 0.001207, 0.010574], [10.527249, -0.582976, 21.277035], [10.520151, 2.338549, 21.267928], [2.93247, 2.913242, 0.02152], [2.925372, 5.834768, 0.012413], [1.524553, 1.449329, 2.097671], [10.176384, 1.483891, 2.09545], [10.205991, 4.327455, 2.100476], [4.397581, 4.381173, 1.99965], [7.325553, 1.516214, 2.091643], [2.9243, 3.003246, 4.083229], [3.014501, 5.853057, 4.08409], [5.776946, 2.914324, 4.083752], [8.778636, -0.061499, 4.0832], [8.767047, 2.927117, 4.429254], [2.695462, 1.97962, 14.71824], [10.855504, 3.252784, 14.71735], [4.333188, 4.31359, 14.71738], [6.668658, 2.67314, 14.717902], [9.053063, 0.868845, 15.063404], [4.685056, 2.32728, 12.633801], [4.145741, 6.396571, 12.731822], [9.364015, -1.114792, 12.734627], [8.74641, 2.862464, 12.725794], [11.046468, 1.177823, 12.729601], [9.642631, -3.206745, 10.644724], [9.058894, 0.871101, 10.633778], [2.635133, 2.047729, 10.646564], [10.817488, 3.204062, 10.642885], [4.393726, 4.380691, 10.655671], [8.767564, 2.924512, 8.655648], [2.406153, 4.073968, 8.559848], [4.706211, 2.389328, 8.563655], [4.088606, 6.366584, 8.554822], [9.30688, -1.14478, 8.557627], [10.757159, 3.272172, 6.571209], [4.399557, 4.382946, 6.226045], [6.783963, 2.578652, 6.571547], [9.119432, 0.938202, 6.572069], [2.597117, 1.999008, 6.572098], [4.695679, -0.667775, 17.20622], [10.518215, 5.240995, 16.860195], [7.590305, -0.519351, 17.206249], [1.843034, -0.578853, 17.205697], [7.521799, 5.231375, 17.205359], [6.095427, 0.886142, 19.191777], [9.043388, -2.097063, 19.197805], [6.138719, 6.703259, 19.289798], [9.079271, 3.840657, 19.188972], [9.108878, 6.684221, 19.193999], [5.851414, 2.917528, 0.010574], [7.610928, 5.249665, 21.277035], [4.68751, -0.577771, 21.267928], [8.765111, 5.829563, 0.02152], [5.841692, 0.002127, 0.012413], [7.357194, 4.36565, 2.097671], [4.343743, -1.432429, 2.09545], [4.37335, 1.411135, 2.100476], [7.313901, -1.451468, 1.99965], [4.409232, 7.348855, 2.091643], [8.756941, 5.919566, 4.083229], [5.930821, 0.020416, 4.08409], [11.609587, 5.830644, 4.083752], [5.862316, 5.771142, 4.0832], [2.934406, 0.010796, 4.429254], [8.528103, 4.89594, 14.71824], [5.022863, 0.336463, 14.71735], [7.249509, -1.519051, 14.71738], [9.584978, -3.159501, 14.717902], [6.136743, 6.701486, 15.063404], [10.517697, 5.2436, 12.633801], [7.062061, 0.56393, 12.731822], [6.447695, 4.717849, 12.734627], [2.913769, -0.053857, 12.725794], [5.213827, -1.738497, 12.729601], [6.72631, 2.625896, 10.644724], [6.142574, 6.703742, 10.633778], [8.467774, 4.96405, 10.646564], [4.984847, 0.287742, 10.642885], [7.310047, -1.45195, 10.655671], [2.934923, 0.008191, 8.655648], [5.322473, -1.758673, 8.559848], [10.538852, 5.305648, 8.563655], [7.004926, 0.533943, 8.554822], [6.39056, 4.687861, 8.557627], [4.924518, 0.355851, 6.571209], [7.315878, -1.449695, 6.226045], [3.867642, 8.411293, 6.571547], [6.203112, 6.770843, 6.572069], [8.429758, 4.915328, 6.572098]]}, "relaxed_by_dft_angstrom": {"symbols": ["Au", "Au", "Au", "Au", "Au", "Au", "Au", "Au", "Au", "Au", "Au", "Au", "Au", "Au", "Au", "Au", "Au", "Au", "Au", "Au", "Au", "Au", "Au", "Au", "Au", "Au", "Au", "Au", "Au", "Au", "Au", "Au", "Au", "Au", "Au", "Au", "Au", "Au", "Au", "Au", "Au", "Au", "Au", "Au", "Au", "Au", "Au", "Au", "Au", "Au", "Au", "Au", "Au", "Au", "Au", "Au", "Au", "Au", "Au", "Au", "Au", "Au", "Au", "Au", "Au", "Au", "Au", "Au", "Au", "Au", "Au", "Au", "Au", "Au", "Au", "Au", "Au", "Au", "Au", "Au", "Au", "Au", "Au", "Au", "Au", "Au", "Au", "Au", "Au", "Au", "Au", "Au", "Au", "Au", "Au", "Au", "Au", "Au", "Au", "Au"], "cell": [[8.748961, -2.91632, 0.0], [2.91632, 8.748961, 0.0], [1.749792, -0.583264, 21.268301]], "positions": [[10.526207, 2.264002, 17.208182], [4.684093, 2.327112, 16.847706], [4.674184, 5.304876, 17.207951], [7.659124, 2.337966, 17.210229], [10.451172, -0.59909, 17.207412], [11.932421, 3.810074, 19.191038], [6.125629, 3.748337, 19.205041], [9.05925, 0.8701, 19.289341], [3.245659, 0.915497, 19.188831], [3.271506, 3.769402, 19.191925], [0.018774, 0.001207, 0.010574], [10.532606, -0.584734, 21.27878], [10.524332, 2.340078, 21.271041], [2.928289, 2.911713, 0.018408], [2.920015, 5.836526, 0.010669], [1.5202, 1.441717, 2.098411], [10.181115, 1.48239, 2.097524], [10.206961, 4.336295, 2.100617], [4.393371, 4.381691, 2.000107], [7.326992, 1.503454, 2.084407], [2.926414, 2.98779, 4.081267], [3.001449, 5.850881, 4.082037], [5.793497, 2.913825, 4.07922], [8.778437, -0.053084, 4.081498], [8.768527, 2.92468, 4.441743], [2.686326, 1.989192, 14.716188], [10.850295, 3.246172, 14.715649], [4.344153, 4.324686, 14.715418], [6.682198, 2.663608, 14.71337], [9.05571, 0.869907, 15.075893], [4.681378, 2.329391, 12.634258], [4.146825, 6.405272, 12.732562], [9.359488, -1.122446, 12.734768], [8.755216, 2.871808, 12.718558], [11.051153, 1.176186, 12.731675], [9.642631, -3.206745, 10.644724], [9.061322, 0.867369, 10.63689], [2.629792, 2.049537, 10.64482], [10.822828, 3.202255, 10.644629], [4.391299, 4.384423, 10.652558], [8.771243, 2.922401, 8.655191], [2.401467, 4.075605, 8.557774], [4.697404, 2.379983, 8.570891], [4.093133, 6.374237, 8.554681], [9.305796, -1.153481, 8.556887], [10.766295, 3.262599, 6.573261], [4.396911, 4.381885, 6.213555], [6.770423, 2.588183, 6.576078], [9.108468, 0.927105, 6.574031], [2.602325, 2.005619, 6.5738], [4.693566, -0.652319, 17.208182], [10.516734, 5.243432, 16.847706], [7.590505, -0.527765, 17.207951], [1.826484, -0.578354, 17.210229], [7.534852, 5.233551, 17.207412], [6.09978, 0.893754, 19.191038], [9.041949, -2.084303, 19.205041], [6.142929, 6.702741, 19.289341], [9.0783, 3.831817, 19.188831], [9.104147, 6.685722, 19.191925], [5.851414, 2.917528, 0.010574], [7.616285, 5.247906, 21.27878], [4.691691, -0.576242, 21.271041], [8.760929, 5.828033, 0.018408], [5.836336, 0.003885, 0.010669], [7.352841, 4.358038, 2.098411], [4.348474, -1.433931, 2.097524], [4.374321, 1.419974, 2.100617], [7.309692, -1.450949, 2.000107], [4.410671, 7.336095, 2.084407], [8.759055, 5.90411, 4.081267], [5.917769, 0.018241, 4.082037], [11.626137, 5.830146, 4.07922], [5.862116, 5.779556, 4.081498], [2.935887, 0.008359, 4.441743], [8.518966, 4.905513, 14.716188], [5.017655, 0.329852, 14.715649], [7.260473, -1.507954, 14.715418], [9.598518, -3.169032, 14.71337], [6.139389, 6.702547, 15.075893], [10.514018, 5.245711, 12.634258], [7.063145, 0.572632, 12.732562], [6.443167, 4.710195, 12.734768], [2.922576, -0.044512, 12.718558], [5.218513, -1.740134, 12.731675], [6.72631, 2.625896, 10.644724], [6.145001, 6.700009, 10.63689], [8.462433, 4.965857, 10.64482], [4.990188, 0.285934, 10.644629], [7.307619, -1.448218, 10.652558], [2.938603, 0.00608, 8.655191], [5.317788, -1.757035, 8.557774], [10.530045, 5.296304, 8.570891], [7.009453, 0.541597, 8.554681], [6.389475, 4.67916, 8.556887], [4.933654, 0.346279, 6.573261], [7.313232, -1.450756, 6.213555], [3.854103, 8.420824, 6.576078], [6.192147, 6.759746, 6.574031], [8.434966, 4.92194, 6.5738]]}}, {"cell": "Σ5(100) twist boundary with one Si", "site": "interstitial, 10 neighbours at 2.43–3.30 Å and the next at 4.23", "energy_from_the_grain_eV": -0.908, "k_mesh": [4, 4, 2], "energy_eV": -1316986.026568306, "stress_GPa": [[0.6584, 0.0058, -0.315], [0.0058, 0.6738, 0.105], [-0.315, 0.105, -0.7788]], "total_site_moment_bohr_magnetons": 0.0, "start_made_by": "relaxation in the learned potential PET-OMat", "start_angstrom": {"symbols": ["Au", "Au", "Au", "Au", "Au", "Au", "Au", "Au", "Au", "Au", "Au", "Au", "Au", "Au", "Au", "Au", "Au", "Au", "Au", "Au", "Au", "Au", "Au", "Au", "Au", "Au", "Au", "Au", "Au", "Au", "Au", "Au", "Au", "Au", "Au", "Au", "Au", "Au", "Au", "Au", "Au", "Au", "Au", "Au", "Au", "Au", "Au", "Au", "Au", "Au", "Au", "Au", "Au", "Au", "Au", "Au", "Au", "Au", "Au", "Au", "Au", "Au", "Au", "Au", "Au", "Au", "Au", "Au", "Au", "Au", "Au", "Au", "Au", "Au", "Au", "Au", "Au", "Au", "Au", "Au", "Au", "Au", "Au", "Au", "Au", "Au", "Au", "Au", "Au", "Au", "Au", "Au", "Au", "Au", "Au", "Au", "Au", "Au", "Au", "Au", "Si"], "cell": [[8.748961, -2.91632, 0.0], [2.91632, 8.748961, 0.0], [1.749792, -0.583264, 21.268301]], "positions": [[10.75741, 2.141281, 17.130271], [4.730777, 2.345212, 16.916742], [4.883481, 5.220606, 17.247154], [7.851714, 2.420178, 17.208979], [10.671207, -0.696314, 17.28677], [12.075735, 3.739297, 19.196849], [6.298054, 3.722156, 19.260237], [9.211763, 0.84658, 19.2654], [3.412217, 0.84481, 19.27336], [3.418699, 3.732644, 19.234062], [0.148717, -0.051631, 0.085074], [10.671975, -0.610015, 21.313319], [10.652724, 2.294543, 21.283086], [3.068576, 2.885957, 0.049099], [3.048464, 5.809639, 0.028804], [1.63627, 1.41963, 2.124821], [10.290752, 1.455797, 2.120569], [10.306531, 4.290962, 2.116889], [4.493034, 4.372033, 2.019336], [7.445561, 1.469121, 2.109194], [3.04164, 2.963209, 4.078791], [3.083098, 5.836729, 4.115969], [5.876343, 2.896913, 4.060011], [8.89073, -0.089782, 4.109086], [8.79516, 2.911821, 4.430215], [2.45995, 2.040771, 14.637601], [10.640282, 3.301672, 14.677217], [4.093546, 4.362569, 14.794099], [6.585439, 2.842268, 14.715391], [9.03721, 0.909736, 15.007628], [4.553242, 2.399421, 12.65897], [3.997695, 6.431976, 12.727522], [9.191816, -1.081723, 12.65101], [8.609554, 2.951656, 12.664133], [10.91933, 1.232433, 12.690308], [9.51496, -3.173711, 10.570995], [8.941626, 0.928274, 10.60697], [2.511114, 2.110271, 10.611052], [10.711923, 3.255152, 10.627265], [4.269251, 4.422367, 10.641284], [8.693705, 2.97181, 8.636733], [2.305788, 4.11745, 8.5355], [4.589936, 2.420996, 8.546875], [3.994263, 6.395051, 8.53918], [9.207675, -1.104171, 8.531248], [10.700471, 3.297604, 6.540098], [4.375876, 4.384916, 6.225853], [6.701985, 2.621698, 6.596057], [9.009526, 0.973914, 6.577278], [2.49846, 2.040974, 6.546983], [4.804388, -0.625923, 17.242472], [10.593266, 5.078522, 16.889866], [7.875684, -0.844628, 17.329561], [1.905854, -0.638575, 17.190009], [7.715885, 5.285275, 17.260257], [6.303425, 0.854296, 19.25144], [9.236965, -2.178018, 19.321345], [6.256459, 6.69444, 19.302932], [9.25087, 3.783465, 19.200568], [9.210675, 6.652402, 19.292655], [6.002868, 2.896184, 0.031739], [7.734106, 5.222711, 21.316344], [4.819383, -0.608903, 21.317966], [8.881146, 5.775596, 0.053946], [5.991213, -0.02197, 0.034711], [7.454454, 4.334081, 2.106505], [4.454274, -1.449617, 2.125584], [4.497854, 1.394105, 2.097958], [7.405933, -1.463289, 2.020463], [4.524396, 7.299592, 2.128681], [8.859302, 5.883788, 4.074475], [6.001326, 0.011298, 4.11318], [11.695651, 5.812853, 4.064282], [5.971301, 5.742476, 4.112266], [2.964151, -0.003057, 4.437568], [8.41316, 5.05285, 14.664114], [4.60738, 0.244807, 14.59481], [7.195639, -1.423006, 14.681897], [9.506876, -3.172249, 14.734361], [5.987204, 6.613876, 15.034504], [10.4262, 5.304526, 12.621438], [6.88454, 0.66059, 12.672931], [6.284086, 4.772393, 12.723802], [2.71832, -0.005137, 12.603025], [5.121285, -1.705535, 12.631715], [6.600327, 2.697031, 10.62433], [6.025351, 6.727528, 10.602123], [8.361046, 5.013732, 10.608027], [4.85876, 0.355514, 10.621358], [7.193856, -1.400394, 10.606404], [2.862192, 0.05129, 8.635606], [5.231724, -1.708765, 8.530485], [10.425149, 5.332674, 8.527388], [6.903092, 0.592359, 8.558111], [6.301797, 4.718301, 8.549564], [4.87063, 0.388197, 6.542888], [7.291758, -1.445593, 6.2185], [3.796103, 8.446037, 6.591786], [6.107742, 6.800974, 6.581594], [8.333356, 4.955125, 6.543803], [6.574796, 0.699883, 15.962185]]}, "relaxed_by_dft_angstrom": {"symbols": ["Au", "Au", "Au", "Au", "Au", "Au", "Au", "Au", "Au", "Au", "Au", "Au", "Au", "Au", "Au", "Au", "Au", "Au", "Au", "Au", "Au", "Au", "Au", "Au", "Au", "Au", "Au", "Au", "Au", "Au", "Au", "Au", "Au", "Au", "Au", "Au", "Au", "Au", "Au", "Au", "Au", "Au", "Au", "Au", "Au", "Au", "Au", "Au", "Au", "Au", "Au", "Au", "Au", "Au", "Au", "Au", "Au", "Au", "Au", "Au", "Au", "Au", "Au", "Au", "Au", "Au", "Au", "Au", "Au", "Au", "Au", "Au", "Au", "Au", "Au", "Au", "Au", "Au", "Au", "Au", "Au", "Au", "Au", "Au", "Au", "Au", "Au", "Au", "Au", "Au", "Au", "Au", "Au", "Au", "Au", "Au", "Au", "Au", "Au", "Au", "Si"], "cell": [[8.748961, -2.91632, 0.0], [2.91632, 8.748961, 0.0], [1.749792, -0.583264, 21.268301]], "positions": [[10.738323, 2.147152, 17.138377], [4.740658, 2.358521, 16.906362], [4.862127, 5.235419, 17.25201], [7.83764, 2.428618, 17.209502], [10.677814, -0.692594, 17.284053], [12.066875, 3.742989, 19.208973], [6.285567, 3.714885, 19.252723], [9.205359, 0.853645, 19.268415], [3.405203, 0.848787, 19.275311], [3.412949, 3.735812, 19.239818], [0.151651, -0.057489, 0.087759], [10.670404, -0.605756, 21.315697], [10.64821, 2.299514, 21.285619], [3.07133, 2.879068, 0.047149], [3.05382, 5.80484, 0.03462], [1.638093, 1.41525, 2.123476], [10.2975, 1.451925, 2.115873], [10.3099, 4.2883, 2.113339], [4.501137, 4.364335, 2.018889], [7.44985, 1.473431, 2.118969], [3.039521, 2.963901, 4.077889], [3.083802, 5.833539, 4.114014], [5.873079, 2.893659, 4.063027], [8.890902, -0.089173, 4.107157], [8.799432, 2.913794, 4.429866], [2.456896, 2.047711, 14.640317], [10.666253, 3.300711, 14.67236], [4.112336, 4.355814, 14.785993], [6.601763, 2.840577, 14.714868], [9.03729, 0.926311, 15.018008], [4.562604, 2.40123, 12.655955], [4.006997, 6.429615, 12.715397], [9.199814, -1.08275, 12.649059], [8.615181, 2.938347, 12.671647], [10.925832, 1.231518, 12.684552], [9.509098, -3.176638, 10.56831], [8.935289, 0.924415, 10.60892], [2.514927, 2.112736, 10.608673], [10.70476, 3.254527, 10.621449], [4.275844, 4.423636, 10.638751], [8.682603, 2.970513, 8.63718], [2.298066, 4.118403, 8.540196], [4.58909, 2.427017, 8.5371], [3.989972, 6.394943, 8.54273], [9.203587, -1.106581, 8.532593], [10.697994, 3.295475, 6.542055], [4.373643, 4.389057, 6.226203], [6.702644, 2.617137, 6.593042], [9.011636, 0.973196, 6.57818], [2.498686, 2.041566, 6.548912], [4.780638, -0.62296, 17.23672], [10.594347, 5.080719, 16.882238], [7.896717, -0.835779, 17.32172], [1.891629, -0.633986, 17.200761], [7.695763, 5.294695, 17.252244], [6.29349, 0.844504, 19.245036], [9.235511, -2.170983, 19.327535], [6.256935, 6.689909, 19.307174], [9.242821, 3.796525, 19.191492], [9.216492, 6.657878, 19.275657], [6.000782, 2.890812, 0.031016], [7.737525, 5.216611, 21.309357], [4.817313, -0.616027, 21.315797], [8.882526, 5.779777, 0.055492], [5.988488, -0.020795, 0.037666], [7.457098, 4.332455, 2.108967], [4.46344, -1.456263, 2.121711], [4.496432, 1.389096, 2.100865], [7.416885, -1.462524, 2.019854], [4.534751, 7.294349, 2.134721], [8.868074, 5.883198, 4.074311], [6.000634, 0.007701, 4.11109], [11.697771, 5.807181, 4.064972], [5.97813, 5.739757, 4.113516], [2.966951, -0.003206, 4.434956], [8.43491, 5.048313, 14.672126], [4.595863, 0.264506, 14.60265], [7.216418, -1.434886, 14.68765], [9.521009, -3.177112, 14.723609], [5.987657, 6.616282, 15.042132], [10.423101, 5.301187, 12.617196], [6.886614, 0.646796, 12.679334], [6.298362, 4.778012, 12.732878], [2.723705, -0.000381, 12.596835], [5.119917, -1.697665, 12.648713], [6.598774, 2.691482, 10.625053], [6.026757, 6.7317, 10.600577], [8.354651, 5.010902, 10.615013], [4.861644, 0.354819, 10.618403], [7.191237, -1.407335, 10.608573], [2.85389, 0.058474, 8.636215], [5.220402, -1.708584, 8.534358], [10.413721, 5.334693, 8.521348], [6.901224, 0.587499, 8.555204], [6.298706, 4.718586, 8.547102], [4.869026, 0.384904, 6.544979], [7.289427, -1.444031, 6.221113], [3.791003, 8.44277, 6.591097], [6.100371, 6.805765, 6.581758], [8.326262, 4.957047, 6.542553], [6.56871, 0.681623, 15.962185]]}}, {"cell": "Σ5(100) twist boundary with one Si", "site": "in place of one Au, 0.5 Å from site 1, with like sites only 2.70 Å apart, 9 neighbours at 2.42–3.04 Å and the next at 3.64", "energy_from_the_grain_eV": -0.705, "k_mesh": [4, 4, 2], "energy_eV": -1303822.3437616918, "stress_GPa": [[2.0836, 0.0006, -0.3904], [0.0006, 2.0352, 0.1528], [-0.3904, 0.1528, 0.7678]], "total_site_moment_bohr_magnetons": 0.0, "start_made_by": "relaxation in the learned potential PET-OMat", "start_angstrom": {"symbols": ["Au", "Au", "Au", "Au", "Au", "Au", "Au", "Au", "Au", "Au", "Au", "Au", "Au", "Au", "Au", "Au", "Au", "Au", "Au", "Au", "Au", "Au", "Au", "Au", "Au", "Au", "Au", "Au", "Au", "Au", "Au", "Au", "Au", "Au", "Au", "Au", "Au", "Au", "Au", "Au", "Au", "Au", "Au", "Au", "Au", "Au", "Au", "Au", "Au", "Au", "Au", "Au", "Au", "Au", "Au", "Au", "Au", "Au", "Au", "Au", "Au", "Au", "Au", "Au", "Au", "Au", "Au", "Au", "Au", "Au", "Au", "Au", "Au", "Au", "Au", "Si", "Au", "Au", "Au", "Au", "Au", "Au", "Au", "Au", "Au", "Au", "Au", "Au", "Au", "Au", "Au", "Au", "Au", "Au", "Au", "Au", "Au", "Au", "Au", "Au"], "cell": [[8.748961, -2.91632, 0.0], [2.91632, 8.748961, 0.0], [1.749792, -0.583264, 21.268301]], "positions": [[10.849151, 2.127811, 17.100308], [4.752418, 2.259518, 16.948932], [5.052797, 5.201129, 17.197186], [7.849647, 2.223343, 17.162286], [10.631793, -0.694127, 17.289063], [12.159746, 3.692965, 19.177549], [6.416565, 3.707588, 19.140464], [9.250313, 0.840077, 19.269], [3.455695, 0.789059, 19.193377], [3.498809, 3.702577, 19.191804], [0.186461, -0.06548, 0.033744], [10.697606, -0.641619, 21.272562], [10.691284, 2.275584, 21.260586], [3.10744, 2.855073, -0.010101], [3.105978, 5.782843, -0.015187], [1.64093, 1.401795, 2.096537], [10.313599, 1.429801, 2.085983], [10.333376, 4.284612, 2.08219], [4.508755, 4.353069, 1.997186], [7.457402, 1.457445, 2.091854], [3.039143, 2.941396, 4.076813], [3.062651, 5.820709, 4.107827], [5.880295, 2.887409, 4.057048], [8.886927, -0.08832, 4.101158], [8.796088, 2.910285, 4.443301], [2.540177, 2.081619, 14.681662], [10.360729, 3.476961, 14.810338], [3.967879, 4.509233, 14.828641], [6.509987, 2.871593, 14.858168], [8.967827, 0.812844, 15.025636], [4.560968, 2.440368, 12.700747], [3.883298, 6.516723, 12.801924], [9.153586, -1.074312, 12.777537], [8.503093, 2.961363, 12.742774], [10.849849, 1.283595, 12.751541], [9.48231, -3.117934, 10.661302], [8.893288, 0.935694, 10.696384], [2.499233, 2.123177, 10.678158], [10.656814, 3.293568, 10.678503], [4.220126, 4.461097, 10.692569], [8.674117, 2.96541, 8.668628], [2.283576, 4.133528, 8.583065], [4.575794, 2.429244, 8.586451], [3.960247, 6.442182, 8.596759], [9.201207, -1.082234, 8.59188], [10.700416, 3.297531, 6.561509], [4.36246, 4.392038, 6.230945], [6.690865, 2.633738, 6.615425], [8.9958, 0.965527, 6.591732], [2.503005, 2.059074, 6.577413], [4.902599, -0.852602, 17.133487], [10.73913, 5.173369, 17.056367], [7.82415, -0.627147, 17.228408], [1.996278, -0.638892, 17.191517], [7.874489, 5.027433, 16.649621], [6.282502, 0.817843, 19.159358], [9.234179, -2.166361, 19.275857], [6.367504, 6.617275, 19.240955], [9.282916, 3.743712, 19.108039], [9.248498, 6.59291, 19.180795], [6.019807, 2.871641, -0.010898], [7.787962, 5.177011, 21.269355], [4.851339, -0.6479, 21.267114], [8.913913, 5.752195, 0.003107], [5.991966, -0.040431, -0.005347], [7.475396, 4.318683, 2.096955], [4.467456, -1.47599, 2.09885], [4.50412, 1.379158, 2.071898], [7.411159, -1.474424, 2.001758], [4.537969, 7.281677, 2.110195], [8.863432, 5.867044, 4.078163], [5.986755, 0.000645, 4.107117], [11.701013, 5.803397, 4.062727], [5.96599, 5.739653, 4.111886], [2.955329, -0.002702, 4.441171], [8.25056, 5.003503, 14.249575], [4.822353, 0.456891, 14.759924], [6.824785, -1.686561, 14.962018], [9.451974, -3.051862, 14.809011], [5.968403, 6.785305, 14.972057], [10.339269, 5.357612, 12.684079], [6.903413, 0.619348, 12.877185], [6.184857, 4.814301, 12.791069], [2.734302, 0.038092, 12.717075], [5.048137, -1.655277, 12.75486], [6.567443, 2.711841, 10.66209], [5.981192, 6.773255, 10.66041], [8.299696, 5.043141, 10.602793], [4.857751, 0.36862, 10.706657], [7.149621, -1.371039, 10.678934], [2.848827, 0.06915, 8.678566], [5.207141, -1.684578, 8.555686], [10.407544, 5.355913, 8.560343], [6.888595, 0.60512, 8.600653], [6.253369, 4.748045, 8.56219], [4.867984, 0.393437, 6.556418], [7.280199, -1.437339, 6.228194], [3.774876, 8.479331, 6.617708], [6.077161, 6.815827, 6.590535], [8.323499, 4.966357, 6.570717]]}, "relaxed_by_dft_angstrom": {"symbols": ["Au", "Au", "Au", "Au", "Au", "Au", "Au", "Au", "Au", "Au", "Au", "Au", "Au", "Au", "Au", "Au", "Au", "Au", "Au", "Au", "Au", "Au", "Au", "Au", "Au", "Au", "Au", "Au", "Au", "Au", "Au", "Au", "Au", "Au", "Au", "Au", "Au", "Au", "Au", "Au", "Au", "Au", "Au", "Au", "Au", "Au", "Au", "Au", "Au", "Au", "Au", "Au", "Au", "Au", "Au", "Au", "Au", "Au", "Au", "Au", "Au", "Au", "Au", "Au", "Au", "Au", "Au", "Au", "Au", "Au", "Au", "Au", "Au", "Au", "Au", "Si", "Au", "Au", "Au", "Au", "Au", "Au", "Au", "Au", "Au", "Au", "Au", "Au", "Au", "Au", "Au", "Au", "Au", "Au", "Au", "Au", "Au", "Au", "Au", "Au"], "cell": [[8.748961, -2.91632, 0.0], [2.91632, 8.748961, 0.0], [1.749792, -0.583264, 21.268301]], "positions": [[10.808183, 2.128808, 17.096875], [4.778035, 2.259049, 16.964954], [5.002, 5.22041, 17.21159], [7.839181, 2.225908, 17.170104], [10.637418, -0.687348, 17.278283], [12.128648, 3.701654, 19.178754], [6.388253, 3.707557, 19.154536], [9.247133, 0.839739, 19.274004], [3.445038, 0.802596, 19.19931], [3.484842, 3.708737, 19.202856], [0.187913, -0.073137, 0.017548], [10.699746, -0.641485, 21.272742], [10.681548, 2.279218, 21.265223], [3.109631, 2.856182, 0.002412], [3.100673, 5.786732, -0.008927], [1.648107, 1.39887, 2.093046], [10.323496, 1.431491, 2.088492], [10.339021, 4.282751, 2.079548], [4.520426, 4.349775, 2.002559], [7.465039, 1.451503, 2.095787], [3.046761, 2.942842, 4.075259], [3.074446, 5.824318, 4.110293], [5.880835, 2.873494, 4.060844], [8.895715, -0.087532, 4.101074], [8.801323, 2.910876, 4.440544], [2.531116, 2.067782, 14.675197], [10.426729, 3.467276, 14.772505], [3.958192, 4.479032, 14.836006], [6.515291, 2.841882, 14.847501], [8.944044, 0.810752, 15.013066], [4.554006, 2.44324, 12.686346], [3.910656, 6.496674, 12.795039], [9.159205, -1.068232, 12.765022], [8.516334, 2.959457, 12.749415], [10.851767, 1.280039, 12.735803], [9.480246, -3.123872, 10.663391], [8.890025, 0.944849, 10.678986], [2.493566, 2.126066, 10.670381], [10.662155, 3.299735, 10.672063], [4.235814, 4.459342, 10.692819], [8.667468, 2.976764, 8.663557], [2.278407, 4.140095, 8.581206], [4.567309, 2.427921, 8.580095], [3.961625, 6.440392, 8.593963], [9.196476, -1.079964, 8.583578], [10.695068, 3.304244, 6.560152], [4.357983, 4.398046, 6.235469], [6.686816, 2.636681, 6.614953], [8.99183, 0.974279, 6.589991], [2.494215, 2.061615, 6.57258], [4.906449, -0.837564, 17.123169], [10.719824, 5.175361, 17.034126], [7.827234, -0.614153, 17.231516], [1.99564, -0.629776, 17.199442], [7.818468, 5.047059, 16.694899], [6.273108, 0.812834, 19.172327], [9.223712, -2.161321, 19.264179], [6.365695, 6.621866, 19.233837], [9.256675, 3.75927, 19.106117], [9.2478, 6.595001, 19.173781], [6.018703, 2.867646, -0.002948], [7.77995, 5.179241, 21.267334], [4.847309, -0.649994, 21.26836], [8.909117, 5.752694, 0.00393], [5.992984, -0.04375, -0.003577], [7.477589, 4.312804, 2.100244], [4.479833, -1.4853, 2.094029], [4.507589, 1.368514, 2.076702], [7.430175, -1.485423, 1.991064], [4.549078, 7.277723, 2.111204], [8.880671, 5.860588, 4.07369], [5.994132, -0.012308, 4.102881], [11.714309, 5.802919, 4.058572], [5.982441, 5.732365, 4.118835], [2.965867, -0.007413, 4.439317], [8.299374, 4.97937, 14.320714], [4.82938, 0.47533, 14.749452], [6.865565, -1.642662, 14.933945], [9.462761, -3.058726, 14.797916], [5.953939, 6.787483, 14.989367], [10.34472, 5.364242, 12.683919], [6.903436, 0.618837, 12.850472], [6.212947, 4.806598, 12.831968], [2.743666, 0.030891, 12.711919], [5.04334, -1.671832, 12.782087], [6.571001, 2.70746, 10.661407], [5.987906, 6.761848, 10.669949], [8.307997, 5.042034, 10.610914], [4.852991, 0.361937, 10.708302], [7.14809, -1.373094, 10.674224], [2.833617, 0.072652, 8.681991], [5.189525, -1.677819, 8.564694], [10.402225, 5.367535, 8.552544], [6.881624, 0.600414, 8.58923], [6.251649, 4.742452, 8.570235], [4.865547, 0.398695, 6.550012], [7.281388, -1.435549, 6.227879], [3.77414, 8.472964, 6.612281], [6.075989, 6.819057, 6.596249], [8.313401, 4.975694, 6.56687]]}}, {"cell": "Σ5(100) twist boundary with one Si", "site": "interstitial, with like sites only 2.73 Å apart, 7 neighbours at 2.38–2.65 Å and the next at 3.25", "energy_from_the_grain_eV": -0.168, "k_mesh": [4, 4, 2], "energy_eV": -1316985.257325895, "stress_GPa": [[0.1287, -0.0526, 0.2606], [-0.0526, 0.1475, -0.0896], [0.2606, -0.0896, -1.1051]], "total_site_moment_bohr_magnetons": 0.0, "start_made_by": "relaxation in the learned potential PET-OMat", "start_angstrom": {"symbols": ["Au", "Au", "Au", "Au", "Au", "Au", "Au", "Au", "Au", "Au", "Au", "Au", "Au", "Au", "Au", "Au", "Au", "Au", "Au", "Au", "Au", "Au", "Au", "Au", "Au", "Au", "Au", "Au", "Au", "Au", "Au", "Au", "Au", "Au", "Au", "Au", "Au", "Au", "Au", "Au", "Au", "Au", "Au", "Au", "Au", "Au", "Au", "Au", "Au", "Au", "Au", "Au", "Au", "Au", "Au", "Au", "Au", "Au", "Au", "Au", "Au", "Au", "Au", "Au", "Au", "Au", "Au", "Au", "Au", "Au", "Au", "Au", "Au", "Au", "Au", "Au", "Au", "Au", "Au", "Au", "Au", "Au", "Au", "Au", "Au", "Au", "Au", "Au", "Au", "Au", "Au", "Au", "Au", "Au", "Au", "Au", "Au", "Au", "Au", "Au", "Si"], "cell": [[8.748961, -2.91632, 0.0], [2.91632, 8.748961, 0.0], [1.749792, -0.583264, 21.268301]], "positions": [[10.637419, 2.217273, 17.128306], [4.687434, 2.302047, 16.812641], [4.803423, 5.263928, 17.154586], [7.720995, 2.328729, 17.130767], [10.501456, -0.623556, 17.203834], [12.059247, 3.740621, 19.115416], [6.29594, 3.711105, 19.21063], [9.110139, 0.900607, 19.205431], [3.383664, 0.829981, 19.061322], [3.436846, 3.714515, 19.081057], [0.156872, -0.073403, -0.097869], [10.572949, -0.706358, 21.003125], [10.711044, 2.299941, 21.176743], [3.180066, 2.880674, -0.034257], [3.095992, 5.738292, 0.079992], [1.618659, 1.589273, 1.884388], [10.901133, 1.994491, 3.477718], [10.506764, 4.377578, 2.04767], [4.654187, 4.439805, 2.198863], [7.676212, 1.385988, 2.030513], [3.163847, 2.423293, 4.096882], [4.014339, 6.407447, 4.683189], [5.90401, 2.641979, 3.954147], [8.975194, 0.029315, 4.143256], [8.580396, 3.002262, 4.561731], [2.546398, 2.023739, 14.657003], [10.704045, 3.298498, 14.66767], [4.175534, 4.361738, 14.70478], [6.566283, 2.720452, 14.711654], [8.993122, 0.882449, 15.021472], [4.53473, 2.392962, 12.614775], [4.000149, 6.452079, 12.709936], [9.176809, -1.080288, 12.716147], [8.596395, 2.91318, 12.688038], [10.898586, 1.217809, 12.709652], [9.459028, -3.158876, 10.61966], [8.859905, 0.9252, 10.633834], [2.429264, 2.102256, 10.637617], [10.646109, 3.244775, 10.655373], [4.208715, 4.42869, 10.635657], [8.587555, 3.004307, 8.649133], [2.155758, 4.132493, 8.582608], [4.442742, 2.425567, 8.554542], [3.887923, 6.406077, 8.559696], [9.044166, -1.107611, 8.622339], [10.633283, 3.187237, 6.46507], [4.082303, 4.168472, 6.275336], [6.529733, 2.805401, 6.617246], [8.767836, 1.020404, 6.645604], [2.164442, 2.042115, 6.564067], [4.800343, -0.720996, 17.104314], [10.516228, 5.229778, 16.809672], [7.674628, -0.548379, 17.156173], [1.894306, -0.615737, 17.112512], [7.612232, 5.185195, 17.18725], [6.208026, 0.860248, 19.128985], [9.089578, -2.180123, 19.087128], [6.240769, 6.638046, 19.239494], [9.204247, 3.781719, 19.144125], [9.169697, 6.639739, 19.12657], [6.032938, 2.872037, 0.078651], [7.760749, 5.178074, 21.270541], [4.81813, -0.641144, 21.187342], [8.901907, 5.769979, -0.056819], [5.948523, -0.065167, -0.095608], [7.6316, 4.244986, 2.059679], [4.586672, -1.64774, 2.059397], [4.560467, 1.231411, 1.962836], [7.463762, -1.472434, 1.931621], [4.643392, 7.318012, 2.022167], [9.299679, 5.77419, 4.122647], [6.095342, -0.134325, 4.071116], [12.081598, 6.054883, 3.964299], [6.537949, 5.377086, 4.347827], [3.249092, -0.363091, 4.227545], [8.405956, 4.946241, 14.644723], [4.856285, 0.395745, 14.661173], [7.093261, -1.457808, 14.697132], [9.481186, -3.124285, 14.699751], [6.080383, 6.704246, 15.000783], [10.381997, 5.301813, 12.615839], [6.905256, 0.639362, 12.723272], [6.273557, 4.757591, 12.722234], [2.751484, 0.005838, 12.672637], [5.058728, -1.676836, 12.700887], [6.541538, 2.702301, 10.627771], [5.963149, 6.770995, 10.611395], [8.275286, 5.029729, 10.662757], [4.787169, 0.367747, 10.630568], [7.087132, -1.381203, 10.657314], [2.744073, 0.09452, 8.608323], [5.109752, -1.632574, 8.541804], [10.279343, 5.292885, 8.625044], [6.741222, 0.662217, 8.562607], [6.214292, 4.77929, 8.584054], [4.741358, 0.565677, 6.406424], [7.163287, -1.351021, 6.352411], [3.510387, 8.459342, 6.655769], [6.000613, 6.878638, 6.627254], [8.317542, 5.067683, 6.595457], [1.459854, 4.144086, 1.319509]]}, "relaxed_by_dft_angstrom": {"symbols": ["Au", "Au", "Au", "Au", "Au", "Au", "Au", "Au", "Au", "Au", "Au", "Au", "Au", "Au", "Au", "Au", "Au", "Au", "Au", "Au", "Au", "Au", "Au", "Au", "Au", "Au", "Au", "Au", "Au", "Au", "Au", "Au", "Au", "Au", "Au", "Au", "Au", "Au", "Au", "Au", "Au", "Au", "Au", "Au", "Au", "Au", "Au", "Au", "Au", "Au", "Au", "Au", "Au", "Au", "Au", "Au", "Au", "Au", "Au", "Au", "Au", "Au", "Au", "Au", "Au", "Au", "Au", "Au", "Au", "Au", "Au", "Au", "Au", "Au", "Au", "Au", "Au", "Au", "Au", "Au", "Au", "Au", "Au", "Au", "Au", "Au", "Au", "Au", "Au", "Au", "Au", "Au", "Au", "Au", "Au", "Au", "Au", "Au", "Au", "Au", "Si"], "cell": [[8.748961, -2.91632, 0.0], [2.91632, 8.748961, 0.0], [1.749792, -0.583264, 21.268301]], "positions": [[10.636585, 2.223447, 17.127661], [4.694682, 2.297844, 16.811564], [4.808853, 5.261072, 17.157942], [7.721897, 2.332554, 17.127311], [10.493055, -0.625048, 17.191692], [12.062533, 3.729384, 19.117864], [6.282416, 3.706914, 19.198281], [9.117684, 0.896482, 19.207099], [3.376647, 0.833216, 19.05355], [3.423716, 3.706257, 19.074002], [0.153181, -0.077258, -0.094219], [10.564369, -0.709498, 21.019185], [10.71297, 2.299053, 21.183646], [3.161661, 2.876066, -0.045461], [3.098933, 5.733289, 0.086266], [1.629994, 1.583231, 1.887502], [10.923752, 2.00783, 3.470292], [10.491995, 4.372281, 2.049763], [4.676834, 4.459641, 2.173738], [7.649172, 1.399099, 2.019386], [3.159879, 2.453, 4.108967], [4.024567, 6.421241, 4.695813], [5.890652, 2.661785, 3.940449], [8.973152, 0.029943, 4.127585], [8.590935, 2.989292, 4.557144], [2.548943, 2.02385, 14.655216], [10.702277, 3.302599, 14.662729], [4.167693, 4.363624, 14.707689], [6.562607, 2.715966, 14.703404], [8.989988, 0.887422, 15.020663], [4.529897, 2.394586, 12.617893], [3.996353, 6.453838, 12.712518], [9.176434, -1.070772, 12.718037], [8.589114, 2.915925, 12.682664], [10.889175, 1.224229, 12.70474], [9.460351, -3.153432, 10.625578], [8.8603, 0.931774, 10.627826], [2.433461, 2.107007, 10.639991], [10.641653, 3.253232, 10.647169], [4.205369, 4.434086, 10.642241], [8.586051, 3.005015, 8.63816], [2.166317, 4.139893, 8.584413], [4.457889, 2.420243, 8.560495], [3.890167, 6.420147, 8.567023], [9.057878, -1.105209, 8.618741], [10.629304, 3.210837, 6.472897], [4.104859, 4.187799, 6.314962], [6.533932, 2.742258, 6.596562], [8.80515, 1.007042, 6.636721], [2.217037, 2.035506, 6.585545], [4.805429, -0.732806, 17.106199], [10.525642, 5.234867, 16.802401], [7.673655, -0.542085, 17.156855], [1.89441, -0.622337, 17.10943], [7.615029, 5.179495, 17.184525], [6.208572, 0.856933, 19.126912], [9.099771, -2.182218, 19.082988], [6.24109, 6.633501, 19.239559], [9.207927, 3.779293, 19.141339], [9.183145, 6.631553, 19.12123], [6.016304, 2.872746, 0.064921], [7.7656, 5.182208, 21.258515], [4.814615, -0.644806, 21.172545], [8.908338, 5.772031, -0.057739], [5.942064, -0.066201, -0.091513], [7.626758, 4.2564, 2.052049], [4.574442, -1.627605, 2.067135], [4.545041, 1.238581, 1.965757], [7.454165, -1.472851, 1.934408], [4.636715, 7.343129, 2.026855], [9.283168, 5.792453, 4.131273], [6.106588, -0.114665, 4.083608], [12.044487, 6.053924, 3.96005], [6.53181, 5.379257, 4.340728], [3.237848, -0.346053, 4.235386], [8.402585, 4.94264, 14.641144], [4.850299, 0.392849, 14.663617], [7.091603, -1.458681, 14.695673], [9.48238, -3.119792, 14.693511], [6.075602, 6.704548, 15.000959], [10.37622, 5.30533, 12.611292], [6.896052, 0.633966, 12.719396], [6.267612, 4.757856, 12.721783], [2.750135, 0.0083, 12.673647], [5.049424, -1.681728, 12.704903], [6.540167, 2.703217, 10.628982], [5.962677, 6.76441, 10.612624], [8.275595, 5.028707, 10.650211], [4.789278, 0.362932, 10.637192], [7.093772, -1.384349, 10.660687], [2.744926, 0.085397, 8.622808], [5.115119, -1.650633, 8.557535], [10.296704, 5.304562, 8.605266], [6.762959, 0.651858, 8.575112], [6.201583, 4.755783, 8.571641], [4.754074, 0.495207, 6.449536], [7.143128, -1.354151, 6.379301], [3.538937, 8.479131, 6.635098], [6.006638, 6.866412, 6.634442], [8.295126, 5.043108, 6.5924], [1.45746, 4.133207, 1.340273]]}}], "run_times": ["r²SCAN equation of state in the DFT code (1 atoms): 14 s on 16 vCPUs (Intel Xeon).", "vibrations with the learned potential PET-OMat (108 atoms): 68 s on 16 vCPUs (Intel Xeon).", "search for sites, and vibrations, with the learned potential PET-OMat, 4 runs (96 to 108 atoms): 186 to 362 s each on 16 vCPUs (AMD EPYC).", "r²SCAN relaxation, 8 runs (96 to 109 atoms): 41 to 1,007 s each on 16 vCPUs (AMD EPYC, Intel Xeon).", "search for the boundary's structure with the learned potential PET-OMat, 3 runs (96 to 100 atoms): 54 to 71 s each on 16 vCPUs (AMD EPYC, Intel Xeon).", "r²SCAN relaxation, 8 runs (96 to 101 atoms): 173 to 539 s each on 60 vCPUs (AMD EPYC)."]}